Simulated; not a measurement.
{"series": "XPS shifts: added H atoms in amorphous In–Ga–Zn oxides in which Zn is 1/3 of the cations", "what_changes": "how much of the rest is Ga, in place of In, and the rate of cooling where the members' names differ in it", "about": "These values are gathered from the members' own records, and the series may have further members that aren't given here. A pair of members is compared in the methods that have both. The methods disagree on it if two put it in opposite orders, each by more than any stated margin, and it's otherwise too close to tell if one is within that margin. Signs are counted likewise. A percentage is null where the mean size is within the margin. Agreement between methods doesn't show that they're right.", "quantities": [{"quantity": "the mean over a film of the In 3d shift of a metal with a share of the trapped electrons at charge −1 (with two electrons trapped on metals), with the hole, in eV", "methods_and_checks": ["Plane-wave PAW DFT in VASP 6.6.1, with the potentials In_d, Ga_d_GW, Zn, O and H, at 450 eV, in a periodic amorphous cell of about 72 metal atoms, made self-consistent at the one k-point (¼, ¼, ¼). Each run begins with a rough one in PBEsol, which in a charged cell gives a BRMIX warning, as it starts from neutral atoms. Every run is a single point at a structure that r²SCAN relaxed in our DFT code, in a cell that a learned potential had quenched. A defect's structure is a minimum from a search about one site. It needn't be the lowest there, nor its charge the stable one. The cell has one defect for about 100 O, and a uniform background cancels any charge. Its O are matched to the perfect film's by the least movement, which also names any vacant site, and a distance from the defect is from the nearest of that site and its H. r²SCAN and LAK are meta-GGAs, and HSE06 is a screened hybrid. A shift is a core electron's binding energy, as XPS sees it, less its element's mean in the perfect cell. An initial-state shift has no hole, and is that of the depth of r²SCAN's 1s level, for the metals too. A shift with the hole comes from the cost in total energy of taking an electron from one atom's O 1s, In 3d, Ga 2p or Zn 2p shell and out of the cell, while the valence electrons relax, without spin, and the atoms and the other core electrons are held. That cost less the 1s level's depth is set against its mean over eight O, or two atoms of that metal, drawn at random from the perfect cell, and the difference is added to the initial-state shift. A defect's cell is aligned with the perfect one on the levels of the half of the atoms that lie furthest from the defect. The atoms described are any hydroxyl's O, the nearest metal to any H on metal and, where electrons are trapped, the nearby metal or pair of metals whose spheres gain most s electrons in r²SCAN. Beside an H, those must also match the metals that hold the electrons in our DFT code. If that leaves no O or no metal, the most changed one is added, which is that within 4 Å whose 1s level the defect moves most, up or down. In, Ga and Zn count as bonded to O within 2.65, 2.35 and 2.5 Å, and to H within 2.45, 2.2 and 2.25, and H to O within 1.3. An initial-state shift can have the wrong sign beside a defect: in our first 450 or so defects, r²SCAN's hole added 0.4 to 1.0 eV at a hydroxyl, and took 0.3 to 1.0 eV from a metal with trapped electrons, 0.2 ± 0.1 from a hydride's metal and 0.1 ± 0.2 from an O beside a vacancy. Beside a charged defect that was alone, with no free carriers, the shifts would be roughly 0.2 eV higher for each positive charge and lower for each negative one, which can be 100% of them, and that isn't added. The few drawn atoms leave the zero of the shifts with a hole unsure by about 0.04 eV, or 8% of a shift of 0.5 eV. In five defects' cells, a cutoff of 600 eV or four k-points moved r²SCAN's shifts by at most 0.01 eV, or 2% of their mean size. Between gases, such shifts were within about 5% of those of PySCF with all electrons, though each metal had only two or three gases. No larger cell was tried, and no second code has repeated a film. Against hydroxyls' measured O 1s shifts in eight crystalline hydroxides and oxyhydroxides, r²SCAN's were 14% (0.16 eV) off on average, mostly too small, which passes our bar of 25%. LAK's and HSE06's were 12% off. In amorphous InGaZnO₄, ZnGa₂O₄ and ZnAl₂O₄, seven separations of O 1s from a metal's line, less the same in that metal's own oxide, were 92% (0.23 eV) off in r²SCAN, which misses that bar, though the sources themselves scatter by 0.1 to 0.3 eV. The shifts of metal–metal bonds in GaSe and InSe had the right sign and were 33% too small, but are too few for a test. No shift at a vacancy or a hydride was checked. Sites with no such form, which can be most of them, give no value. Two sites that lead to one form count once, and a quantity is over those that have it in all its methods. The methods share their atoms, so they can agree on a difference that is only the sample's scatter."], "members": [{"member": "In:Ga:Zn = 2:0:1, cooled at 30 K/ps", "note": "Over 49 values, with a standard error of about 0.04. In 29, the form leaves a lasting rearrangement of the film. In 49, the form is of a sort that in HSE06 is almost never as stable as charge +1, except in Ga-rich films with no In. In 40, the form is shallow in r²SCAN, and may ionise in a larger cell. In 12, the form lies over another that a wider search found at its site. In 6, the form relaxes to another structure in HSE06.", "r²SCAN": -0.35, "LAK": -0.39, "HSE06": -0.42}, {"member": "In:Ga:Zn = 5:1:3, cooled at 10 K/ps", "note": "Over 32 values, with a standard error of about 0.05. In 25, the form is shallow in r²SCAN, and may ionise in a larger cell. In 8, the form lies over another that a wider search found at its site. In 32, the form is of a sort that in HSE06 is almost never as stable as charge +1, except in Ga-rich films with no In. In 23, the form leaves a lasting rearrangement of the film. In 4, the form relaxes to another structure in HSE06.", "r²SCAN": -0.44, "LAK": -0.47, "HSE06": -0.53}, {"member": "In:Ga:Zn = 3:1:2, cooled at 10 K/ps", "note": "Over 34 values, with a standard error of about 0.05. In 25, the form is shallow in r²SCAN, and may ionise in a larger cell. In 34, the form is of a sort that in HSE06 is almost never as stable as charge +1, except in Ga-rich films with no In. In 18, the form leaves a lasting rearrangement of the film. In 6, the form relaxes to another structure in HSE06.", "r²SCAN": -0.43, "LAK": -0.45, "HSE06": -0.51}, {"member": "In:Ga:Zn = 4:2:3, cooled at 10 K/ps", "note": "Over 30 values, with a standard error of about 0.05. In 21, the form is shallow in r²SCAN, and may ionise in a larger cell. In 30, the form is of a sort that in HSE06 is almost never as stable as charge +1, except in Ga-rich films with no In. In 13, the form leaves a lasting rearrangement of the film. In 1, the form lies over another that a wider search found at its site.", "r²SCAN": -0.46, "LAK": -0.5, "HSE06": -0.53}, {"member": "In:Ga:Zn = 1:1:1, cooled at 10 K/ps", "note": "Over 68 values, with a standard error of about 0.04. In 32, the form is shallow in r²SCAN, and may ionise in a larger cell. In 48, the form leaves a lasting rearrangement of the film. In 15, the form lies over another that a wider search found at its site. In 68, the form is of a sort that in HSE06 is almost never as stable as charge +1, except in Ga-rich films with no In. In 6, the form relaxes to another structure in HSE06.", "r²SCAN": -0.45, "LAK": -0.46, "HSE06": -0.53}, {"member": "In:Ga:Zn = 1:3:2, cooled at 10 K/ps", "note": "Over 27 values, with a standard error of about 0.06. In 9, the form leaves a lasting rearrangement of the film. In 27, the form is of a sort that in HSE06 is almost never as stable as charge +1, except in Ga-rich films with no In. In 5, the form is shallow in r²SCAN, and may ionise in a larger cell. In 6, the form lies over another that a wider search found at its site.", "r²SCAN": -0.44, "LAK": -0.43, "HSE06": -0.51}], "agreement": {"margin": 0.08, "all methods": {"on_each_member's_sign": {"agree": 6, "disagree": 0}, "on_each_pair's_order": {"agree": 1, "disagree": 0, "too_close_to_tell": 14}}, "LAK against r²SCAN": {"on_each_member's_sign": {"agree": 6, "disagree": 0}, "on_each_pair's_order": {"agree": 1, "disagree": 0, "too_close_to_tell": 14}, "mean_difference": -0.0217, "mean_absolute_difference_as_percent_of_the_mean_size": 5.8, "mean_absolute_difference_in_changes_between_members_as_percent_of_their_mean_size": null}, "HSE06 against r²SCAN": {"on_each_member's_sign": {"agree": 6, "disagree": 0}, "on_each_pair's_order": {"agree": 4, "disagree": 0, "too_close_to_tell": 11}, "mean_difference": -0.0767, "mean_absolute_difference_as_percent_of_the_mean_size": 17.9, "mean_absolute_difference_in_changes_between_members_as_percent_of_their_mean_size": null}}}, {"quantity": "the mean over a film of the In 3d shift of the most changed metal within 4 Å at charge +1, with the hole, in eV", "methods_and_checks": ["Plane-wave PAW DFT in VASP 6.6.1, with the potentials In_d, Ga_d_GW, Zn, O and H, at 450 eV, in a periodic amorphous cell of about 72 metal atoms, made self-consistent at the one k-point (¼, ¼, ¼). Each run begins with a rough one in PBEsol, which in a charged cell gives a BRMIX warning, as it starts from neutral atoms. Every run is a single point at a structure that r²SCAN relaxed in our DFT code, in a cell that a learned potential had quenched. A defect's structure is a minimum from a search about one site. It needn't be the lowest there, nor its charge the stable one. The cell has one defect for about 100 O, and a uniform background cancels any charge. Its O are matched to the perfect film's by the least movement, which also names any vacant site, and a distance from the defect is from the nearest of that site and its H. r²SCAN and LAK are meta-GGAs, and HSE06 is a screened hybrid. A shift is a core electron's binding energy, as XPS sees it, less its element's mean in the perfect cell. An initial-state shift has no hole, and is that of the depth of r²SCAN's 1s level, for the metals too. A shift with the hole comes from the cost in total energy of taking an electron from one atom's O 1s, In 3d, Ga 2p or Zn 2p shell and out of the cell, while the valence electrons relax, without spin, and the atoms and the other core electrons are held. That cost less the 1s level's depth is set against its mean over eight O, or two atoms of that metal, drawn at random from the perfect cell, and the difference is added to the initial-state shift. A defect's cell is aligned with the perfect one on the levels of the half of the atoms that lie furthest from the defect. The atoms described are any hydroxyl's O, the nearest metal to any H on metal and, where electrons are trapped, the nearby metal or pair of metals whose spheres gain most s electrons in r²SCAN. Beside an H, those must also match the metals that hold the electrons in our DFT code. If that leaves no O or no metal, the most changed one is added, which is that within 4 Å whose 1s level the defect moves most, up or down. In, Ga and Zn count as bonded to O within 2.65, 2.35 and 2.5 Å, and to H within 2.45, 2.2 and 2.25, and H to O within 1.3. An initial-state shift can have the wrong sign beside a defect: in our first 450 or so defects, r²SCAN's hole added 0.4 to 1.0 eV at a hydroxyl, and took 0.3 to 1.0 eV from a metal with trapped electrons, 0.2 ± 0.1 from a hydride's metal and 0.1 ± 0.2 from an O beside a vacancy. Beside a charged defect that was alone, with no free carriers, the shifts would be roughly 0.2 eV higher for each positive charge and lower for each negative one, which can be 100% of them, and that isn't added. The few drawn atoms leave the zero of the shifts with a hole unsure by about 0.04 eV, or 8% of a shift of 0.5 eV. In five defects' cells, a cutoff of 600 eV or four k-points moved r²SCAN's shifts by at most 0.01 eV, or 2% of their mean size. Between gases, such shifts were within about 5% of those of PySCF with all electrons, though each metal had only two or three gases. No larger cell was tried, and no second code has repeated a film. Against hydroxyls' measured O 1s shifts in eight crystalline hydroxides and oxyhydroxides, r²SCAN's were 14% (0.16 eV) off on average, mostly too small, which passes our bar of 25%. LAK's and HSE06's were 12% off. In amorphous InGaZnO₄, ZnGa₂O₄ and ZnAl₂O₄, seven separations of O 1s from a metal's line, less the same in that metal's own oxide, were 92% (0.23 eV) off in r²SCAN, which misses that bar, though the sources themselves scatter by 0.1 to 0.3 eV. The shifts of metal–metal bonds in GaSe and InSe had the right sign and were 33% too small, but are too few for a test. No shift at a vacancy or a hydride was checked. Sites with no such form, which can be most of them, give no value. Two sites that lead to one form count once, and a quantity is over those that have it in all its methods. The methods share their atoms, so they can agree on a difference that is only the sample's scatter."], "members": [{"member": "In:Ga:Zn = 2:0:1, cooled at 30 K/ps", "note": "Over 18 values, with a standard error of about 0.05. In 6, the form leaves a lasting rearrangement of the film. In 3, the form lies over another that a wider search found at its site.", "r²SCAN": 0.08, "LAK": 0.08, "HSE06": 0.11}, {"member": "In:Ga:Zn = 5:1:3, cooled at 10 K/ps", "note": "Over 14 values, with a standard error of about 0.06. In 1, the form lies over another that a wider search found at its site. In 3, the form leaves a lasting rearrangement of the film. In 1, the form relaxes to another structure in HSE06."}, {"member": "In:Ga:Zn = 3:1:2, cooled at 10 K/ps", "note": "Over 11 values, with a standard error of about 0.08. In 1, the form leaves a lasting rearrangement of the film. In 1, the form relaxes to another structure in HSE06."}, {"member": "In:Ga:Zn = 4:2:3, cooled at 10 K/ps", "note": "Over 10 values, with a standard error of about 0.10. In 2, the form leaves a lasting rearrangement of the film. In 2, the form relaxes to another structure in HSE06.", "HSE06": 0.17}, {"member": "In:Ga:Zn = 1:1:1, cooled at 10 K/ps", "note": "Over 13 values, with a standard error of about 0.09. In 4, the form leaves a lasting rearrangement of the film. In 1, the form lies over another that a wider search found at its site.", "r²SCAN": 0.11, "HSE06": 0.11}, {"member": "In:Ga:Zn = 1:3:2, cooled at 10 K/ps", "note": "Over 5 values, with a standard error of about 0.10. In 1, the form leaves a lasting rearrangement of the film.", "r²SCAN": 0.2}]}, {"quantity": "the mean over a film of the In 3d shift of the nearest metal to an H on metal at charge −1, with the hole, in eV", "methods_and_checks": ["Plane-wave PAW DFT in VASP 6.6.1, with the potentials In_d, Ga_d_GW, Zn, O and H, at 450 eV, in a periodic amorphous cell of about 72 metal atoms, made self-consistent at the one k-point (¼, ¼, ¼). Each run begins with a rough one in PBEsol, which in a charged cell gives a BRMIX warning, as it starts from neutral atoms. Every run is a single point at a structure that r²SCAN relaxed in our DFT code, in a cell that a learned potential had quenched. A defect's structure is a minimum from a search about one site. It needn't be the lowest there, nor its charge the stable one. The cell has one defect for about 100 O, and a uniform background cancels any charge. Its O are matched to the perfect film's by the least movement, which also names any vacant site, and a distance from the defect is from the nearest of that site and its H. r²SCAN and LAK are meta-GGAs, and HSE06 is a screened hybrid. A shift is a core electron's binding energy, as XPS sees it, less its element's mean in the perfect cell. An initial-state shift has no hole, and is that of the depth of r²SCAN's 1s level, for the metals too. A shift with the hole comes from the cost in total energy of taking an electron from one atom's O 1s, In 3d, Ga 2p or Zn 2p shell and out of the cell, while the valence electrons relax, without spin, and the atoms and the other core electrons are held. That cost less the 1s level's depth is set against its mean over eight O, or two atoms of that metal, drawn at random from the perfect cell, and the difference is added to the initial-state shift. A defect's cell is aligned with the perfect one on the levels of the half of the atoms that lie furthest from the defect. The atoms described are any hydroxyl's O, the nearest metal to any H on metal and, where electrons are trapped, the nearby metal or pair of metals whose spheres gain most s electrons in r²SCAN. Beside an H, those must also match the metals that hold the electrons in our DFT code. If that leaves no O or no metal, the most changed one is added, which is that within 4 Å whose 1s level the defect moves most, up or down. In, Ga and Zn count as bonded to O within 2.65, 2.35 and 2.5 Å, and to H within 2.45, 2.2 and 2.25, and H to O within 1.3. An initial-state shift can have the wrong sign beside a defect: in our first 450 or so defects, r²SCAN's hole added 0.4 to 1.0 eV at a hydroxyl, and took 0.3 to 1.0 eV from a metal with trapped electrons, 0.2 ± 0.1 from a hydride's metal and 0.1 ± 0.2 from an O beside a vacancy. Beside a charged defect that was alone, with no free carriers, the shifts would be roughly 0.2 eV higher for each positive charge and lower for each negative one, which can be 100% of them, and that isn't added. The few drawn atoms leave the zero of the shifts with a hole unsure by about 0.04 eV, or 8% of a shift of 0.5 eV. In five defects' cells, a cutoff of 600 eV or four k-points moved r²SCAN's shifts by at most 0.01 eV, or 2% of their mean size. Between gases, such shifts were within about 5% of those of PySCF with all electrons, though each metal had only two or three gases. No larger cell was tried, and no second code has repeated a film. Against hydroxyls' measured O 1s shifts in eight crystalline hydroxides and oxyhydroxides, r²SCAN's were 14% (0.16 eV) off on average, mostly too small, which passes our bar of 25%. LAK's and HSE06's were 12% off. In amorphous InGaZnO₄, ZnGa₂O₄ and ZnAl₂O₄, seven separations of O 1s from a metal's line, less the same in that metal's own oxide, were 92% (0.23 eV) off in r²SCAN, which misses that bar, though the sources themselves scatter by 0.1 to 0.3 eV. The shifts of metal–metal bonds in GaSe and InSe had the right sign and were 33% too small, but are too few for a test. No shift at a vacancy or a hydride was checked. Sites with no such form, which can be most of them, give no value. Two sites that lead to one form count once, and a quantity is over those that have it in all its methods. The methods share their atoms, so they can agree on a difference that is only the sample's scatter."], "members": [{"member": "In:Ga:Zn = 2:0:1, cooled at 30 K/ps", "note": "Over 17 values, with a standard error of about 0.04. In 17, the form is of a sort that usually isn't the lowest at this charge. In 2, the form relaxes to another structure in HSE06. In 6, the form leaves a lasting rearrangement of the film.", "r²SCAN": -0.08, "LAK": -0.09, "HSE06": -0.09}, {"member": "In:Ga:Zn = 5:1:3, cooled at 10 K/ps", "note": "Over 13 values, with a standard error of about 0.06. In 13, the form is of a sort that usually isn't the lowest at this charge. In 3, the form leaves a lasting rearrangement of the film."}, {"member": "In:Ga:Zn = 3:1:2, cooled at 10 K/ps", "note": "Over 10 values, with a standard error of about 0.06. In 10, the form is of a sort that usually isn't the lowest at this charge. In 3, the form leaves a lasting rearrangement of the film.", "r²SCAN": -0.08, "LAK": -0.08, "HSE06": -0.1}, {"member": "In:Ga:Zn = 4:2:3, cooled at 10 K/ps", "note": "Over 14 values, with a standard error of about 0.06. In 14, the form is of a sort that usually isn't the lowest at this charge. In 3, the form leaves a lasting rearrangement of the film.", "r²SCAN": -0.08, "LAK": -0.08, "HSE06": -0.08}, {"member": "In:Ga:Zn = 1:1:1, cooled at 10 K/ps", "note": "Over 17 values, with a standard error of about 0.05. In 1, the form lies over another that a wider search found at its site. In 17, the form is of a sort that usually isn't the lowest at this charge. In 8, the form leaves a lasting rearrangement of the film.", "r²SCAN": -0.05, "LAK": -0.04, "HSE06": -0.06}, {"member": "In:Ga:Zn = 1:3:2, cooled at 10 K/ps", "note": "Over 5 values, with a standard error of about 0.15. In 5, the form is of a sort that usually isn't the lowest at this charge. In 2, the form leaves a lasting rearrangement of the film.", "LAK": -0.1}]}, {"quantity": "the mean over a film of the O 1s shift of a hydroxyl's O at charge +1, with the hole, in eV", "methods_and_checks": ["Plane-wave PAW DFT in VASP 6.6.1, with the potentials In_d, Ga_d_GW, Zn, O and H, at 450 eV, in a periodic amorphous cell of about 72 metal atoms, made self-consistent at the one k-point (¼, ¼, ¼). Each run begins with a rough one in PBEsol, which in a charged cell gives a BRMIX warning, as it starts from neutral atoms. Every run is a single point at a structure that r²SCAN relaxed in our DFT code, in a cell that a learned potential had quenched. A defect's structure is a minimum from a search about one site. It needn't be the lowest there, nor its charge the stable one. The cell has one defect for about 100 O, and a uniform background cancels any charge. Its O are matched to the perfect film's by the least movement, which also names any vacant site, and a distance from the defect is from the nearest of that site and its H. r²SCAN and LAK are meta-GGAs, and HSE06 is a screened hybrid. A shift is a core electron's binding energy, as XPS sees it, less its element's mean in the perfect cell. An initial-state shift has no hole, and is that of the depth of r²SCAN's 1s level, for the metals too. A shift with the hole comes from the cost in total energy of taking an electron from one atom's O 1s, In 3d, Ga 2p or Zn 2p shell and out of the cell, while the valence electrons relax, without spin, and the atoms and the other core electrons are held. That cost less the 1s level's depth is set against its mean over eight O, or two atoms of that metal, drawn at random from the perfect cell, and the difference is added to the initial-state shift. A defect's cell is aligned with the perfect one on the levels of the half of the atoms that lie furthest from the defect. The atoms described are any hydroxyl's O, the nearest metal to any H on metal and, where electrons are trapped, the nearby metal or pair of metals whose spheres gain most s electrons in r²SCAN. Beside an H, those must also match the metals that hold the electrons in our DFT code. If that leaves no O or no metal, the most changed one is added, which is that within 4 Å whose 1s level the defect moves most, up or down. In, Ga and Zn count as bonded to O within 2.65, 2.35 and 2.5 Å, and to H within 2.45, 2.2 and 2.25, and H to O within 1.3. An initial-state shift can have the wrong sign beside a defect: in our first 450 or so defects, r²SCAN's hole added 0.4 to 1.0 eV at a hydroxyl, and took 0.3 to 1.0 eV from a metal with trapped electrons, 0.2 ± 0.1 from a hydride's metal and 0.1 ± 0.2 from an O beside a vacancy. Beside a charged defect that was alone, with no free carriers, the shifts would be roughly 0.2 eV higher for each positive charge and lower for each negative one, which can be 100% of them, and that isn't added. The few drawn atoms leave the zero of the shifts with a hole unsure by about 0.04 eV, or 8% of a shift of 0.5 eV. In five defects' cells, a cutoff of 600 eV or four k-points moved r²SCAN's shifts by at most 0.01 eV, or 2% of their mean size. Between gases, such shifts were within about 5% of those of PySCF with all electrons, though each metal had only two or three gases. No larger cell was tried, and no second code has repeated a film. Against hydroxyls' measured O 1s shifts in eight crystalline hydroxides and oxyhydroxides, r²SCAN's were 14% (0.16 eV) off on average, mostly too small, which passes our bar of 25%. LAK's and HSE06's were 12% off. In amorphous InGaZnO₄, ZnGa₂O₄ and ZnAl₂O₄, seven separations of O 1s from a metal's line, less the same in that metal's own oxide, were 92% (0.23 eV) off in r²SCAN, which misses that bar, though the sources themselves scatter by 0.1 to 0.3 eV. The shifts of metal–metal bonds in GaSe and InSe had the right sign and were 33% too small, but are too few for a test. No shift at a vacancy or a hydride was checked. Sites with no such form, which can be most of them, give no value. Two sites that lead to one form count once, and a quantity is over those that have it in all its methods. The methods share their atoms, so they can agree on a difference that is only the sample's scatter."], "members": [{"member": "In:Ga:Zn = 2:0:1, cooled at 30 K/ps", "note": "Over 32 values, with a standard error of about 0.06. In 10, the form leaves a lasting rearrangement of the film. In 4, the form lies over another that a wider search found at its site. In 2, the form relaxes to another structure in HSE06.", "r²SCAN": 1.52, "LAK": 1.67, "HSE06": 1.53}, {"member": "In:Ga:Zn = 5:1:3, cooled at 10 K/ps", "note": "Over 25 values, with a standard error of about 0.08. In 2, the form lies over another that a wider search found at its site. In 6, the form leaves a lasting rearrangement of the film. In 2, the form relaxes to another structure in HSE06.", "r²SCAN": 1.41, "LAK": 1.55, "HSE06": 1.43}, {"member": "In:Ga:Zn = 3:1:2, cooled at 10 K/ps", "note": "Over 29 values, with a standard error of about 0.07. In 4, the form leaves a lasting rearrangement of the film. In 2, the form lies over another that a wider search found at its site. In 2, the form relaxes to another structure in HSE06.", "r²SCAN": 1.47, "LAK": 1.61, "HSE06": 1.48}, {"member": "In:Ga:Zn = 4:2:3, cooled at 10 K/ps", "note": "Over 24 values, with a standard error of about 0.07. In 3, the form lies over another that a wider search found at its site. In 5, the form leaves a lasting rearrangement of the film. In 2, the form relaxes to another structure in HSE06.", "r²SCAN": 1.39, "LAK": 1.53, "HSE06": 1.41}, {"member": "In:Ga:Zn = 1:1:1, cooled at 10 K/ps", "note": "Over 66 values, with a standard error of about 0.05. In 13, the form lies over another that a wider search found at its site. In 21, the form leaves a lasting rearrangement of the film. In 1, the form relaxes to another structure in HSE06.", "r²SCAN": 1.4, "LAK": 1.53, "HSE06": 1.41}, {"member": "In:Ga:Zn = 1:3:2, cooled at 10 K/ps", "note": "Over 35 values, with a standard error of about 0.07. In 4, the form lies over another that a wider search found at its site. In 4, the form leaves a lasting rearrangement of the film.", "r²SCAN": 1.43, "LAK": 1.56, "HSE06": 1.45}, {"member": "In:Ga:Zn = 0:2:1, cooled at 10 K/ps", "note": "Over 32 values, with a standard error of about 0.08. In 13, the form leaves a lasting rearrangement of the film. In 1, the form lies over another that a wider search found at its site.", "r²SCAN": 1.27, "LAK": 1.39, "HSE06": 1.29}], "agreement": {"margin": 0.11, "all methods": {"on_each_member's_sign": {"agree": 7, "disagree": 0}, "on_each_pair's_order": {"agree": 8, "disagree": 0, "too_close_to_tell": 13}}, "LAK against r²SCAN": {"on_each_member's_sign": {"agree": 7, "disagree": 0}, "on_each_pair's_order": {"agree": 8, "disagree": 0, "too_close_to_tell": 13}, "mean_difference": 0.136, "mean_absolute_difference_as_percent_of_the_mean_size": 9.6, "mean_absolute_difference_in_changes_between_members_as_percent_of_their_mean_size": null}, "HSE06 against r²SCAN": {"on_each_member's_sign": {"agree": 7, "disagree": 0}, "on_each_pair's_order": {"agree": 8, "disagree": 0, "too_close_to_tell": 13}, "mean_difference": 0.0157, "mean_absolute_difference_as_percent_of_the_mean_size": 1.1, "mean_absolute_difference_in_changes_between_members_as_percent_of_their_mean_size": null}}}, {"quantity": "the mean over a film of the O 1s shift of a hydroxyl's O at charge −1 (with two electrons trapped on metals), with the hole, in eV", "methods_and_checks": ["Plane-wave PAW DFT in VASP 6.6.1, with the potentials In_d, Ga_d_GW, Zn, O and H, at 450 eV, in a periodic amorphous cell of about 72 metal atoms, made self-consistent at the one k-point (¼, ¼, ¼). Each run begins with a rough one in PBEsol, which in a charged cell gives a BRMIX warning, as it starts from neutral atoms. Every run is a single point at a structure that r²SCAN relaxed in our DFT code, in a cell that a learned potential had quenched. A defect's structure is a minimum from a search about one site. It needn't be the lowest there, nor its charge the stable one. The cell has one defect for about 100 O, and a uniform background cancels any charge. Its O are matched to the perfect film's by the least movement, which also names any vacant site, and a distance from the defect is from the nearest of that site and its H. r²SCAN and LAK are meta-GGAs, and HSE06 is a screened hybrid. A shift is a core electron's binding energy, as XPS sees it, less its element's mean in the perfect cell. An initial-state shift has no hole, and is that of the depth of r²SCAN's 1s level, for the metals too. A shift with the hole comes from the cost in total energy of taking an electron from one atom's O 1s, In 3d, Ga 2p or Zn 2p shell and out of the cell, while the valence electrons relax, without spin, and the atoms and the other core electrons are held. That cost less the 1s level's depth is set against its mean over eight O, or two atoms of that metal, drawn at random from the perfect cell, and the difference is added to the initial-state shift. A defect's cell is aligned with the perfect one on the levels of the half of the atoms that lie furthest from the defect. The atoms described are any hydroxyl's O, the nearest metal to any H on metal and, where electrons are trapped, the nearby metal or pair of metals whose spheres gain most s electrons in r²SCAN. Beside an H, those must also match the metals that hold the electrons in our DFT code. If that leaves no O or no metal, the most changed one is added, which is that within 4 Å whose 1s level the defect moves most, up or down. In, Ga and Zn count as bonded to O within 2.65, 2.35 and 2.5 Å, and to H within 2.45, 2.2 and 2.25, and H to O within 1.3. An initial-state shift can have the wrong sign beside a defect: in our first 450 or so defects, r²SCAN's hole added 0.4 to 1.0 eV at a hydroxyl, and took 0.3 to 1.0 eV from a metal with trapped electrons, 0.2 ± 0.1 from a hydride's metal and 0.1 ± 0.2 from an O beside a vacancy. Beside a charged defect that was alone, with no free carriers, the shifts would be roughly 0.2 eV higher for each positive charge and lower for each negative one, which can be 100% of them, and that isn't added. The few drawn atoms leave the zero of the shifts with a hole unsure by about 0.04 eV, or 8% of a shift of 0.5 eV. In five defects' cells, a cutoff of 600 eV or four k-points moved r²SCAN's shifts by at most 0.01 eV, or 2% of their mean size. Between gases, such shifts were within about 5% of those of PySCF with all electrons, though each metal had only two or three gases. No larger cell was tried, and no second code has repeated a film. Against hydroxyls' measured O 1s shifts in eight crystalline hydroxides and oxyhydroxides, r²SCAN's were 14% (0.16 eV) off on average, mostly too small, which passes our bar of 25%. LAK's and HSE06's were 12% off. In amorphous InGaZnO₄, ZnGa₂O₄ and ZnAl₂O₄, seven separations of O 1s from a metal's line, less the same in that metal's own oxide, were 92% (0.23 eV) off in r²SCAN, which misses that bar, though the sources themselves scatter by 0.1 to 0.3 eV. The shifts of metal–metal bonds in GaSe and InSe had the right sign and were 33% too small, but are too few for a test. No shift at a vacancy or a hydride was checked. Sites with no such form, which can be most of them, give no value. Two sites that lead to one form count once, and a quantity is over those that have it in all its methods. The methods share their atoms, so they can agree on a difference that is only the sample's scatter."], "members": [{"member": "In:Ga:Zn = 2:0:1, cooled at 30 K/ps", "note": "Over 33 values, with a standard error of about 0.06. In 18, the form leaves a lasting rearrangement of the film. In 33, the form is of a sort that in HSE06 is almost never as stable as charge +1, except in Ga-rich films with no In. In 28, the form is shallow in r²SCAN, and may ionise in a larger cell. In 8, the form lies over another that a wider search found at its site. In 4, the form relaxes to another structure in HSE06.", "r²SCAN": 1.13, "LAK": 1.24, "HSE06": 1.1}, {"member": "In:Ga:Zn = 5:1:3, cooled at 10 K/ps", "note": "Over 26 values, with a standard error of about 0.09. In 20, the form is shallow in r²SCAN, and may ionise in a larger cell. In 7, the form lies over another that a wider search found at its site. In 26, the form is of a sort that in HSE06 is almost never as stable as charge +1, except in Ga-rich films with no In. In 18, the form leaves a lasting rearrangement of the film. In 3, the form relaxes to another structure in HSE06.", "r²SCAN": 1.14, "LAK": 1.25, "HSE06": 1.12}, {"member": "In:Ga:Zn = 3:1:2, cooled at 10 K/ps", "note": "Over 28 values, with a standard error of about 0.09. In 20, the form is shallow in r²SCAN, and may ionise in a larger cell. In 28, the form is of a sort that in HSE06 is almost never as stable as charge +1, except in Ga-rich films with no In. In 11, the form leaves a lasting rearrangement of the film. In 3, the form relaxes to another structure in HSE06. In 3, the form lies over another that a wider search found at its site.", "r²SCAN": 1.29, "LAK": 1.41, "HSE06": 1.28}, {"member": "In:Ga:Zn = 4:2:3, cooled at 10 K/ps", "note": "Over 24 values, with a standard error of about 0.09. In 16, the form is shallow in r²SCAN, and may ionise in a larger cell. In 24, the form is of a sort that in HSE06 is almost never as stable as charge +1, except in Ga-rich films with no In. In 10, the form leaves a lasting rearrangement of the film. In 2, the form lies over another that a wider search found at its site.", "r²SCAN": 1.13, "LAK": 1.25, "HSE06": 1.12}, {"member": "In:Ga:Zn = 1:1:1, cooled at 10 K/ps", "note": "Over 64 values, with a standard error of about 0.06. In 30, the form is shallow in r²SCAN, and may ionise in a larger cell. In 41, the form leaves a lasting rearrangement of the film. In 15, the form lies over another that a wider search found at its site. In 64, the form is of a sort that in HSE06 is almost never as stable as charge +1, except in Ga-rich films with no In. In 4, the form relaxes to another structure in HSE06.", "r²SCAN": 1.1, "LAK": 1.21, "HSE06": 1.08}, {"member": "In:Ga:Zn = 1:3:2, cooled at 10 K/ps", "note": "Over 33 values, with a standard error of about 0.09. In 33, the form is of a sort that in HSE06 is almost never as stable as charge +1, except in Ga-rich films with no In. In 13, the form leaves a lasting rearrangement of the film. In 5, the form is shallow in r²SCAN, and may ionise in a larger cell. In 8, the form lies over another that a wider search found at its site.", "r²SCAN": 0.87, "LAK": 0.99, "HSE06": 0.86}, {"member": "In:Ga:Zn = 0:2:1, cooled at 10 K/ps", "note": "Over 34 values, with a standard error of about 0.09. In 21, the form leaves a lasting rearrangement of the film. In 6, the form lies over another that a wider search found at its site. In 34, the form is of a sort that in HSE06 is almost never as stable as charge +1, except in Ga-rich films with no In. In 2, the form is shallow in r²SCAN, and may ionise in a larger cell. In 1, the form relaxes to another structure in HSE06.", "r²SCAN": 0.92, "LAK": 1.03, "HSE06": 0.92}], "agreement": {"margin": 0.13, "all methods": {"on_each_member's_sign": {"agree": 7, "disagree": 0}, "on_each_pair's_order": {"agree": 14, "disagree": 0, "too_close_to_tell": 7}}, "LAK against r²SCAN": {"on_each_member's_sign": {"agree": 7, "disagree": 0}, "on_each_pair's_order": {"agree": 14, "disagree": 0, "too_close_to_tell": 7}, "mean_difference": 0.114, "mean_absolute_difference_as_percent_of_the_mean_size": 10.6, "mean_absolute_difference_in_changes_between_members_as_percent_of_their_mean_size": 3.5}, "HSE06 against r²SCAN": {"on_each_member's_sign": {"agree": 7, "disagree": 0}, "on_each_pair's_order": {"agree": 14, "disagree": 0, "too_close_to_tell": 7}, "mean_difference": -0.0143, "mean_absolute_difference_as_percent_of_the_mean_size": 1.3, "mean_absolute_difference_in_changes_between_members_as_percent_of_their_mean_size": 6.9}}}, {"quantity": "the mean over a film of the O 1s shift of the most changed O within 4 Å at charge −1, with the hole, in eV", "methods_and_checks": ["Plane-wave PAW DFT in VASP 6.6.1, with the potentials In_d, Ga_d_GW, Zn, O and H, at 450 eV, in a periodic amorphous cell of about 72 metal atoms, made self-consistent at the one k-point (¼, ¼, ¼). Each run begins with a rough one in PBEsol, which in a charged cell gives a BRMIX warning, as it starts from neutral atoms. Every run is a single point at a structure that r²SCAN relaxed in our DFT code, in a cell that a learned potential had quenched. A defect's structure is a minimum from a search about one site. It needn't be the lowest there, nor its charge the stable one. The cell has one defect for about 100 O, and a uniform background cancels any charge. Its O are matched to the perfect film's by the least movement, which also names any vacant site, and a distance from the defect is from the nearest of that site and its H. r²SCAN and LAK are meta-GGAs, and HSE06 is a screened hybrid. A shift is a core electron's binding energy, as XPS sees it, less its element's mean in the perfect cell. An initial-state shift has no hole, and is that of the depth of r²SCAN's 1s level, for the metals too. A shift with the hole comes from the cost in total energy of taking an electron from one atom's O 1s, In 3d, Ga 2p or Zn 2p shell and out of the cell, while the valence electrons relax, without spin, and the atoms and the other core electrons are held. That cost less the 1s level's depth is set against its mean over eight O, or two atoms of that metal, drawn at random from the perfect cell, and the difference is added to the initial-state shift. A defect's cell is aligned with the perfect one on the levels of the half of the atoms that lie furthest from the defect. The atoms described are any hydroxyl's O, the nearest metal to any H on metal and, where electrons are trapped, the nearby metal or pair of metals whose spheres gain most s electrons in r²SCAN. Beside an H, those must also match the metals that hold the electrons in our DFT code. If that leaves no O or no metal, the most changed one is added, which is that within 4 Å whose 1s level the defect moves most, up or down. In, Ga and Zn count as bonded to O within 2.65, 2.35 and 2.5 Å, and to H within 2.45, 2.2 and 2.25, and H to O within 1.3. An initial-state shift can have the wrong sign beside a defect: in our first 450 or so defects, r²SCAN's hole added 0.4 to 1.0 eV at a hydroxyl, and took 0.3 to 1.0 eV from a metal with trapped electrons, 0.2 ± 0.1 from a hydride's metal and 0.1 ± 0.2 from an O beside a vacancy. Beside a charged defect that was alone, with no free carriers, the shifts would be roughly 0.2 eV higher for each positive charge and lower for each negative one, which can be 100% of them, and that isn't added. The few drawn atoms leave the zero of the shifts with a hole unsure by about 0.04 eV, or 8% of a shift of 0.5 eV. In five defects' cells, a cutoff of 600 eV or four k-points moved r²SCAN's shifts by at most 0.01 eV, or 2% of their mean size. Between gases, such shifts were within about 5% of those of PySCF with all electrons, though each metal had only two or three gases. No larger cell was tried, and no second code has repeated a film. Against hydroxyls' measured O 1s shifts in eight crystalline hydroxides and oxyhydroxides, r²SCAN's were 14% (0.16 eV) off on average, mostly too small, which passes our bar of 25%. LAK's and HSE06's were 12% off. In amorphous InGaZnO₄, ZnGa₂O₄ and ZnAl₂O₄, seven separations of O 1s from a metal's line, less the same in that metal's own oxide, were 92% (0.23 eV) off in r²SCAN, which misses that bar, though the sources themselves scatter by 0.1 to 0.3 eV. The shifts of metal–metal bonds in GaSe and InSe had the right sign and were 33% too small, but are too few for a test. No shift at a vacancy or a hydride was checked. Sites with no such form, which can be most of them, give no value. Two sites that lead to one form count once, and a quantity is over those that have it in all its methods. The methods share their atoms, so they can agree on a difference that is only the sample's scatter."], "members": [{"member": "In:Ga:Zn = 2:0:1, cooled at 30 K/ps", "note": "Over 33 values, with a standard error of about 0.07. In 33, the form is of a sort that usually isn't the lowest at this charge. In 1, the form lies over another that a wider search found at its site. In 2, the form relaxes to another structure in HSE06. In 10, the form leaves a lasting rearrangement of the film. In 1, the form is shallow in r²SCAN, and may ionise in a larger cell.", "r²SCAN": -0.32, "LAK": -0.33, "HSE06": -0.35}, {"member": "In:Ga:Zn = 5:1:3, cooled at 10 K/ps", "note": "Over 24 values, with a standard error of about 0.08. In 24, the form is of a sort that usually isn't the lowest at this charge. In 6, the form leaves a lasting rearrangement of the film.", "r²SCAN": -0.38, "LAK": -0.4, "HSE06": -0.4}, {"member": "In:Ga:Zn = 3:1:2, cooled at 10 K/ps", "note": "Over 28 values, with a standard error of about 0.06. In 28, the form is of a sort that usually isn't the lowest at this charge. In 8, the form leaves a lasting rearrangement of the film. In 2, the form relaxes to another structure in HSE06."}, {"member": "In:Ga:Zn = 4:2:3, cooled at 10 K/ps", "note": "Over 24 values, with a standard error of about 0.09. In 24, the form is of a sort that usually isn't the lowest at this charge. In 7, the form leaves a lasting rearrangement of the film.", "r²SCAN": -0.34, "LAK": -0.35, "HSE06": -0.35}, {"member": "In:Ga:Zn = 1:1:1, cooled at 10 K/ps", "note": "Over 66 values, with a standard error of about 0.06. In 5, the form lies over another that a wider search found at its site. In 66, the form is of a sort that usually isn't the lowest at this charge. In 22, the form leaves a lasting rearrangement of the film. In 3, the form relaxes to another structure in HSE06.", "r²SCAN": -0.31, "LAK": -0.32, "HSE06": -0.32}, {"member": "In:Ga:Zn = 1:3:2, cooled at 10 K/ps", "note": "Over 31 values, with a standard error of about 0.08. In 31, the form is of a sort that usually isn't the lowest at this charge. In 1, the form relaxes to another structure in HSE06. In 8, the form leaves a lasting rearrangement of the film. In 1, the form lies over another that a wider search found at its site.", "r²SCAN": -0.32, "LAK": -0.33, "HSE06": -0.33}, {"member": "In:Ga:Zn = 0:2:1, cooled at 10 K/ps", "note": "Over 32 values, with a standard error of about 0.08. In 14, the form leaves a lasting rearrangement of the film. In 32, the form is of a sort that usually isn't the lowest at this charge.", "r²SCAN": -0.3, "LAK": -0.3, "HSE06": -0.31}]}, {"quantity": "the mean over a film of the Zn 2p shift of a metal with a share of the trapped electrons at charge −1 (with two electrons trapped on metals), with the hole, in eV", "methods_and_checks": ["Plane-wave PAW DFT in VASP 6.6.1, with the potentials In_d, Ga_d_GW, Zn, O and H, at 450 eV, in a periodic amorphous cell of about 72 metal atoms, made self-consistent at the one k-point (¼, ¼, ¼). Each run begins with a rough one in PBEsol, which in a charged cell gives a BRMIX warning, as it starts from neutral atoms. Every run is a single point at a structure that r²SCAN relaxed in our DFT code, in a cell that a learned potential had quenched. A defect's structure is a minimum from a search about one site. It needn't be the lowest there, nor its charge the stable one. The cell has one defect for about 100 O, and a uniform background cancels any charge. Its O are matched to the perfect film's by the least movement, which also names any vacant site, and a distance from the defect is from the nearest of that site and its H. r²SCAN and LAK are meta-GGAs, and HSE06 is a screened hybrid. A shift is a core electron's binding energy, as XPS sees it, less its element's mean in the perfect cell. An initial-state shift has no hole, and is that of the depth of r²SCAN's 1s level, for the metals too. A shift with the hole comes from the cost in total energy of taking an electron from one atom's O 1s, In 3d, Ga 2p or Zn 2p shell and out of the cell, while the valence electrons relax, without spin, and the atoms and the other core electrons are held. That cost less the 1s level's depth is set against its mean over eight O, or two atoms of that metal, drawn at random from the perfect cell, and the difference is added to the initial-state shift. A defect's cell is aligned with the perfect one on the levels of the half of the atoms that lie furthest from the defect. The atoms described are any hydroxyl's O, the nearest metal to any H on metal and, where electrons are trapped, the nearby metal or pair of metals whose spheres gain most s electrons in r²SCAN. Beside an H, those must also match the metals that hold the electrons in our DFT code. If that leaves no O or no metal, the most changed one is added, which is that within 4 Å whose 1s level the defect moves most, up or down. In, Ga and Zn count as bonded to O within 2.65, 2.35 and 2.5 Å, and to H within 2.45, 2.2 and 2.25, and H to O within 1.3. An initial-state shift can have the wrong sign beside a defect: in our first 450 or so defects, r²SCAN's hole added 0.4 to 1.0 eV at a hydroxyl, and took 0.3 to 1.0 eV from a metal with trapped electrons, 0.2 ± 0.1 from a hydride's metal and 0.1 ± 0.2 from an O beside a vacancy. Beside a charged defect that was alone, with no free carriers, the shifts would be roughly 0.2 eV higher for each positive charge and lower for each negative one, which can be 100% of them, and that isn't added. The few drawn atoms leave the zero of the shifts with a hole unsure by about 0.04 eV, or 8% of a shift of 0.5 eV. In five defects' cells, a cutoff of 600 eV or four k-points moved r²SCAN's shifts by at most 0.01 eV, or 2% of their mean size. Between gases, such shifts were within about 5% of those of PySCF with all electrons, though each metal had only two or three gases. No larger cell was tried, and no second code has repeated a film. Against hydroxyls' measured O 1s shifts in eight crystalline hydroxides and oxyhydroxides, r²SCAN's were 14% (0.16 eV) off on average, mostly too small, which passes our bar of 25%. LAK's and HSE06's were 12% off. In amorphous InGaZnO₄, ZnGa₂O₄ and ZnAl₂O₄, seven separations of O 1s from a metal's line, less the same in that metal's own oxide, were 92% (0.23 eV) off in r²SCAN, which misses that bar, though the sources themselves scatter by 0.1 to 0.3 eV. The shifts of metal–metal bonds in GaSe and InSe had the right sign and were 33% too small, but are too few for a test. No shift at a vacancy or a hydride was checked. Sites with no such form, which can be most of them, give no value. Two sites that lead to one form count once, and a quantity is over those that have it in all its methods. The methods share their atoms, so they can agree on a difference that is only the sample's scatter."], "members": [{"member": "In:Ga:Zn = 2:0:1, cooled at 30 K/ps", "note": "Over 6 values, with a standard error of about 0.11. In 5, the form is shallow in r²SCAN, and may ionise in a larger cell. In 3, the form leaves a lasting rearrangement of the film. In 6, the form is of a sort that in HSE06 is almost never as stable as charge +1, except in Ga-rich films with no In. In 1, the form relaxes to another structure in HSE06. In 1, the form lies over another that a wider search found at its site.", "r²SCAN": -0.07}, {"member": "In:Ga:Zn = 5:1:3, cooled at 10 K/ps", "note": "Over 7 values, with a standard error of about 0.04. In 7, the form is shallow in r²SCAN, and may ionise in a larger cell. In 7, the form is of a sort that in HSE06 is almost never as stable as charge +1, except in Ga-rich films with no In. In 4, the form leaves a lasting rearrangement of the film. In 2, the form lies over another that a wider search found at its site.", "r²SCAN": -0.02, "LAK": -0.09, "HSE06": -0.1}, {"member": "In:Ga:Zn = 4:2:3, cooled at 10 K/ps", "note": "Over 5 values, with a standard error of about 0.14. In 4, the form is shallow in r²SCAN, and may ionise in a larger cell. In 2, the form leaves a lasting rearrangement of the film. In 5, the form is of a sort that in HSE06 is almost never as stable as charge +1, except in Ga-rich films with no In. In 1, the form lies over another that a wider search found at its site.", "r²SCAN": -0.08, "HSE06": -0.18}, {"member": "In:Ga:Zn = 1:1:1, cooled at 10 K/ps", "note": "Over 24 values, with a standard error of about 0.07. In 5, the form lies over another that a wider search found at its site. In 24, the form is of a sort that in HSE06 is almost never as stable as charge +1, except in Ga-rich films with no In. In 10, the form is shallow in r²SCAN, and may ionise in a larger cell. In 13, the form leaves a lasting rearrangement of the film. In 1, the form relaxes to another structure in HSE06.", "r²SCAN": -0.1, "HSE06": -0.17}, {"member": "In:Ga:Zn = 1:3:2, cooled at 10 K/ps", "note": "Over 6 values, with a standard error of about 0.11. In 3, the form leaves a lasting rearrangement of the film. In 6, the form is of a sort that in HSE06 is almost never as stable as charge +1, except in Ga-rich films with no In. In 1, the form lies over another that a wider search found at its site.", "r²SCAN": -0.08, "LAK": -0.13}, {"member": "In:Ga:Zn = 0:2:1, cooled at 10 K/ps", "note": "Over 21 values, with a standard error of about 0.07. In 11, the form leaves a lasting rearrangement of the film. In 2, the form lies over another that a wider search found at its site. In 21, the form is of a sort that in HSE06 is almost never as stable as charge +1, except in Ga-rich films with no In. In 4, the form is shallow in r²SCAN, and may ionise in a larger cell. In 1, the form relaxes to another structure in HSE06.", "r²SCAN": -0.27, "LAK": -0.3, "HSE06": -0.35}]}, {"quantity": "the mean over a film of the Zn 2p shift of the most changed metal within 4 Å at charge +1, with the hole, in eV", "methods_and_checks": ["Plane-wave PAW DFT in VASP 6.6.1, with the potentials In_d, Ga_d_GW, Zn, O and H, at 450 eV, in a periodic amorphous cell of about 72 metal atoms, made self-consistent at the one k-point (¼, ¼, ¼). Each run begins with a rough one in PBEsol, which in a charged cell gives a BRMIX warning, as it starts from neutral atoms. Every run is a single point at a structure that r²SCAN relaxed in our DFT code, in a cell that a learned potential had quenched. A defect's structure is a minimum from a search about one site. It needn't be the lowest there, nor its charge the stable one. The cell has one defect for about 100 O, and a uniform background cancels any charge. Its O are matched to the perfect film's by the least movement, which also names any vacant site, and a distance from the defect is from the nearest of that site and its H. r²SCAN and LAK are meta-GGAs, and HSE06 is a screened hybrid. A shift is a core electron's binding energy, as XPS sees it, less its element's mean in the perfect cell. An initial-state shift has no hole, and is that of the depth of r²SCAN's 1s level, for the metals too. A shift with the hole comes from the cost in total energy of taking an electron from one atom's O 1s, In 3d, Ga 2p or Zn 2p shell and out of the cell, while the valence electrons relax, without spin, and the atoms and the other core electrons are held. That cost less the 1s level's depth is set against its mean over eight O, or two atoms of that metal, drawn at random from the perfect cell, and the difference is added to the initial-state shift. A defect's cell is aligned with the perfect one on the levels of the half of the atoms that lie furthest from the defect. The atoms described are any hydroxyl's O, the nearest metal to any H on metal and, where electrons are trapped, the nearby metal or pair of metals whose spheres gain most s electrons in r²SCAN. Beside an H, those must also match the metals that hold the electrons in our DFT code. If that leaves no O or no metal, the most changed one is added, which is that within 4 Å whose 1s level the defect moves most, up or down. In, Ga and Zn count as bonded to O within 2.65, 2.35 and 2.5 Å, and to H within 2.45, 2.2 and 2.25, and H to O within 1.3. An initial-state shift can have the wrong sign beside a defect: in our first 450 or so defects, r²SCAN's hole added 0.4 to 1.0 eV at a hydroxyl, and took 0.3 to 1.0 eV from a metal with trapped electrons, 0.2 ± 0.1 from a hydride's metal and 0.1 ± 0.2 from an O beside a vacancy. Beside a charged defect that was alone, with no free carriers, the shifts would be roughly 0.2 eV higher for each positive charge and lower for each negative one, which can be 100% of them, and that isn't added. The few drawn atoms leave the zero of the shifts with a hole unsure by about 0.04 eV, or 8% of a shift of 0.5 eV. In five defects' cells, a cutoff of 600 eV or four k-points moved r²SCAN's shifts by at most 0.01 eV, or 2% of their mean size. Between gases, such shifts were within about 5% of those of PySCF with all electrons, though each metal had only two or three gases. No larger cell was tried, and no second code has repeated a film. Against hydroxyls' measured O 1s shifts in eight crystalline hydroxides and oxyhydroxides, r²SCAN's were 14% (0.16 eV) off on average, mostly too small, which passes our bar of 25%. LAK's and HSE06's were 12% off. In amorphous InGaZnO₄, ZnGa₂O₄ and ZnAl₂O₄, seven separations of O 1s from a metal's line, less the same in that metal's own oxide, were 92% (0.23 eV) off in r²SCAN, which misses that bar, though the sources themselves scatter by 0.1 to 0.3 eV. The shifts of metal–metal bonds in GaSe and InSe had the right sign and were 33% too small, but are too few for a test. No shift at a vacancy or a hydride was checked. Sites with no such form, which can be most of them, give no value. Two sites that lead to one form count once, and a quantity is over those that have it in all its methods. The methods share their atoms, so they can agree on a difference that is only the sample's scatter."], "members": [{"member": "In:Ga:Zn = 2:0:1, cooled at 30 K/ps", "note": "Over 14 values, with a standard error of about 0.06. In 4, the form leaves a lasting rearrangement of the film. In 1, the form lies over another that a wider search found at its site. In 2, the form relaxes to another structure in HSE06.", "r²SCAN": 0.36, "LAK": 0.38, "HSE06": 0.38}, {"member": "In:Ga:Zn = 5:1:3, cooled at 10 K/ps", "note": "Over 8 values, with a standard error of about 0.05. In 2, the form leaves a lasting rearrangement of the film. In 1, the form relaxes to another structure in HSE06. In 1, the form lies over another that a wider search found at its site."}, {"member": "In:Ga:Zn = 3:1:2, cooled at 10 K/ps", "note": "Over 11 values, with a standard error of about 0.11. In 2, the form leaves a lasting rearrangement of the film. In 1, the form lies over another that a wider search found at its site."}, {"member": "In:Ga:Zn = 4:2:3, cooled at 10 K/ps", "note": "Over 11 values, with a standard error of about 0.07. In 2, the form lies over another that a wider search found at its site. In 3, the form leaves a lasting rearrangement of the film.", "r²SCAN": 0.3, "LAK": 0.32, "HSE06": 0.31}, {"member": "In:Ga:Zn = 1:1:1, cooled at 10 K/ps", "note": "Over 27 values, with a standard error of about 0.06. In 8, the form lies over another that a wider search found at its site. In 9, the form leaves a lasting rearrangement of the film. In 1, the form relaxes to another structure in HSE06."}, {"member": "In:Ga:Zn = 1:3:2, cooled at 10 K/ps", "note": "Over 15 values, with a standard error of about 0.07. In 1, the form lies over another that a wider search found at its site. In 1, the form leaves a lasting rearrangement of the film.", "r²SCAN": 0.36, "LAK": 0.36, "HSE06": 0.38}, {"member": "In:Ga:Zn = 0:2:1, cooled at 10 K/ps", "note": "Over 13 values, with a standard error of about 0.09. In 6, the form leaves a lasting rearrangement of the film.", "r²SCAN": 0.25, "LAK": 0.25, "HSE06": 0.26}]}, {"quantity": "the mean over a film of the Zn 2p shift of the nearest metal to an H on metal at charge −1, with the hole, in eV", "methods_and_checks": ["Plane-wave PAW DFT in VASP 6.6.1, with the potentials In_d, Ga_d_GW, Zn, O and H, at 450 eV, in a periodic amorphous cell of about 72 metal atoms, made self-consistent at the one k-point (¼, ¼, ¼). Each run begins with a rough one in PBEsol, which in a charged cell gives a BRMIX warning, as it starts from neutral atoms. Every run is a single point at a structure that r²SCAN relaxed in our DFT code, in a cell that a learned potential had quenched. A defect's structure is a minimum from a search about one site. It needn't be the lowest there, nor its charge the stable one. The cell has one defect for about 100 O, and a uniform background cancels any charge. Its O are matched to the perfect film's by the least movement, which also names any vacant site, and a distance from the defect is from the nearest of that site and its H. r²SCAN and LAK are meta-GGAs, and HSE06 is a screened hybrid. A shift is a core electron's binding energy, as XPS sees it, less its element's mean in the perfect cell. An initial-state shift has no hole, and is that of the depth of r²SCAN's 1s level, for the metals too. A shift with the hole comes from the cost in total energy of taking an electron from one atom's O 1s, In 3d, Ga 2p or Zn 2p shell and out of the cell, while the valence electrons relax, without spin, and the atoms and the other core electrons are held. That cost less the 1s level's depth is set against its mean over eight O, or two atoms of that metal, drawn at random from the perfect cell, and the difference is added to the initial-state shift. A defect's cell is aligned with the perfect one on the levels of the half of the atoms that lie furthest from the defect. The atoms described are any hydroxyl's O, the nearest metal to any H on metal and, where electrons are trapped, the nearby metal or pair of metals whose spheres gain most s electrons in r²SCAN. Beside an H, those must also match the metals that hold the electrons in our DFT code. If that leaves no O or no metal, the most changed one is added, which is that within 4 Å whose 1s level the defect moves most, up or down. In, Ga and Zn count as bonded to O within 2.65, 2.35 and 2.5 Å, and to H within 2.45, 2.2 and 2.25, and H to O within 1.3. An initial-state shift can have the wrong sign beside a defect: in our first 450 or so defects, r²SCAN's hole added 0.4 to 1.0 eV at a hydroxyl, and took 0.3 to 1.0 eV from a metal with trapped electrons, 0.2 ± 0.1 from a hydride's metal and 0.1 ± 0.2 from an O beside a vacancy. Beside a charged defect that was alone, with no free carriers, the shifts would be roughly 0.2 eV higher for each positive charge and lower for each negative one, which can be 100% of them, and that isn't added. The few drawn atoms leave the zero of the shifts with a hole unsure by about 0.04 eV, or 8% of a shift of 0.5 eV. In five defects' cells, a cutoff of 600 eV or four k-points moved r²SCAN's shifts by at most 0.01 eV, or 2% of their mean size. Between gases, such shifts were within about 5% of those of PySCF with all electrons, though each metal had only two or three gases. No larger cell was tried, and no second code has repeated a film. Against hydroxyls' measured O 1s shifts in eight crystalline hydroxides and oxyhydroxides, r²SCAN's were 14% (0.16 eV) off on average, mostly too small, which passes our bar of 25%. LAK's and HSE06's were 12% off. In amorphous InGaZnO₄, ZnGa₂O₄ and ZnAl₂O₄, seven separations of O 1s from a metal's line, less the same in that metal's own oxide, were 92% (0.23 eV) off in r²SCAN, which misses that bar, though the sources themselves scatter by 0.1 to 0.3 eV. The shifts of metal–metal bonds in GaSe and InSe had the right sign and were 33% too small, but are too few for a test. No shift at a vacancy or a hydride was checked. Sites with no such form, which can be most of them, give no value. Two sites that lead to one form count once, and a quantity is over those that have it in all its methods. The methods share their atoms, so they can agree on a difference that is only the sample's scatter."], "members": [{"member": "In:Ga:Zn = 2:0:1, cooled at 30 K/ps", "note": "Over 16 values, with a standard error of about 0.07. In 16, the form is of a sort that usually isn't the lowest at this charge. In 1, the form lies over another that a wider search found at its site. In 4, the form leaves a lasting rearrangement of the film. In 1, the form is shallow in r²SCAN, and may ionise in a larger cell.", "r²SCAN": 0.06, "LAK": 0.04, "HSE06": 0.04}, {"member": "In:Ga:Zn = 5:1:3, cooled at 10 K/ps", "note": "Over 11 values, with a standard error of about 0.05. In 11, the form is of a sort that usually isn't the lowest at this charge. In 3, the form leaves a lasting rearrangement of the film.", "r²SCAN": -0.04, "LAK": -0.07, "HSE06": -0.07}, {"member": "In:Ga:Zn = 3:1:2, cooled at 10 K/ps", "note": "Over 13 values, with a standard error of about 0.06. In 13, the form is of a sort that usually isn't the lowest at this charge. In 4, the form leaves a lasting rearrangement of the film. In 1, the form relaxes to another structure in HSE06.", "r²SCAN": 0.05, "LAK": 0.04, "HSE06": 0.03}, {"member": "In:Ga:Zn = 4:2:3, cooled at 10 K/ps", "note": "Over 8 values, with a standard error of about 0.06. In 8, the form is of a sort that usually isn't the lowest at this charge. In 4, the form leaves a lasting rearrangement of the film.", "r²SCAN": -0.01, "LAK": -0.03, "HSE06": -0.05}, {"member": "In:Ga:Zn = 1:1:1, cooled at 10 K/ps", "note": "Over 31 values, with a standard error of about 0.04. In 31, the form is of a sort that usually isn't the lowest at this charge. In 9, the form leaves a lasting rearrangement of the film. In 2, the form lies over another that a wider search found at its site.", "r²SCAN": -0.04, "LAK": -0.06, "HSE06": -0.06}, {"member": "In:Ga:Zn = 1:3:2, cooled at 10 K/ps", "note": "Over 14 values, with a standard error of about 0.06. In 14, the form is of a sort that usually isn't the lowest at this charge. In 1, the form relaxes to another structure in HSE06. In 3, the form leaves a lasting rearrangement of the film.", "r²SCAN": -0.04, "LAK": -0.07, "HSE06": -0.06}, {"member": "In:Ga:Zn = 0:2:1, cooled at 10 K/ps", "note": "Over 8 values, with a standard error of about 0.13. In 4, the form leaves a lasting rearrangement of the film. In 8, the form is of a sort that usually isn't the lowest at this charge.", "r²SCAN": 0.11, "LAK": 0.09, "HSE06": 0.11}], "agreement": {"margin": 0.19, "all methods": {"on_each_member's_sign": {"agree": 0, "disagree": 0, "too_close_to_tell": 7}, "on_each_pair's_order": {"agree": 0, "disagree": 0, "too_close_to_tell": 21}}, "LAK against r²SCAN": {"on_each_member's_sign": {"agree": 0, "disagree": 0, "too_close_to_tell": 7}, "on_each_pair's_order": {"agree": 0, "disagree": 0, "too_close_to_tell": 21}, "mean_difference": -0.0214, "mean_absolute_difference_as_percent_of_the_mean_size": null, "mean_absolute_difference_in_changes_between_members_as_percent_of_their_mean_size": null}, "HSE06 against r²SCAN": {"on_each_member's_sign": {"agree": 0, "disagree": 0, "too_close_to_tell": 7}, "on_each_pair's_order": {"agree": 0, "disagree": 0, "too_close_to_tell": 21}, "mean_difference": -0.0214, "mean_absolute_difference_as_percent_of_the_mean_size": null, "mean_absolute_difference_in_changes_between_members_as_percent_of_their_mean_size": null}}}, {"quantity": "the mean over a film of the change from the perfect film in the mean initial-state shift of the O other than a hydroxyl's within 4 Å of the defect at charge +1, in eV", "methods_and_checks": ["Plane-wave PAW DFT in VASP 6.6.1, with the potentials In_d, Ga_d_GW, Zn, O and H, at 450 eV, in a periodic amorphous cell of about 72 metal atoms, made self-consistent at the one k-point (¼, ¼, ¼). Each run begins with a rough one in PBEsol, which in a charged cell gives a BRMIX warning, as it starts from neutral atoms. Every run is a single point at a structure that r²SCAN relaxed in our DFT code, in a cell that a learned potential had quenched. A defect's structure is a minimum from a search about one site. It needn't be the lowest there, nor its charge the stable one. The cell has one defect for about 100 O, and a uniform background cancels any charge. Its O are matched to the perfect film's by the least movement, which also names any vacant site, and a distance from the defect is from the nearest of that site and its H. r²SCAN and LAK are meta-GGAs, and HSE06 is a screened hybrid. A shift is a core electron's binding energy, as XPS sees it, less its element's mean in the perfect cell. An initial-state shift has no hole, and is that of the depth of r²SCAN's 1s level, for the metals too. A shift with the hole comes from the cost in total energy of taking an electron from one atom's O 1s, In 3d, Ga 2p or Zn 2p shell and out of the cell, while the valence electrons relax, without spin, and the atoms and the other core electrons are held. That cost less the 1s level's depth is set against its mean over eight O, or two atoms of that metal, drawn at random from the perfect cell, and the difference is added to the initial-state shift. A defect's cell is aligned with the perfect one on the levels of the half of the atoms that lie furthest from the defect. The atoms described are any hydroxyl's O, the nearest metal to any H on metal and, where electrons are trapped, the nearby metal or pair of metals whose spheres gain most s electrons in r²SCAN. Beside an H, those must also match the metals that hold the electrons in our DFT code. If that leaves no O or no metal, the most changed one is added, which is that within 4 Å whose 1s level the defect moves most, up or down. In, Ga and Zn count as bonded to O within 2.65, 2.35 and 2.5 Å, and to H within 2.45, 2.2 and 2.25, and H to O within 1.3. An initial-state shift can have the wrong sign beside a defect: in our first 450 or so defects, r²SCAN's hole added 0.4 to 1.0 eV at a hydroxyl, and took 0.3 to 1.0 eV from a metal with trapped electrons, 0.2 ± 0.1 from a hydride's metal and 0.1 ± 0.2 from an O beside a vacancy. Beside a charged defect that was alone, with no free carriers, the shifts would be roughly 0.2 eV higher for each positive charge and lower for each negative one, which can be 100% of them, and that isn't added. The few drawn atoms leave the zero of the shifts with a hole unsure by about 0.04 eV, or 8% of a shift of 0.5 eV. In five defects' cells, a cutoff of 600 eV or four k-points moved r²SCAN's shifts by at most 0.01 eV, or 2% of their mean size. Between gases, such shifts were within about 5% of those of PySCF with all electrons, though each metal had only two or three gases. No larger cell was tried, and no second code has repeated a film. Against hydroxyls' measured O 1s shifts in eight crystalline hydroxides and oxyhydroxides, r²SCAN's were 14% (0.16 eV) off on average, mostly too small, which passes our bar of 25%. LAK's and HSE06's were 12% off. In amorphous InGaZnO₄, ZnGa₂O₄ and ZnAl₂O₄, seven separations of O 1s from a metal's line, less the same in that metal's own oxide, were 92% (0.23 eV) off in r²SCAN, which misses that bar, though the sources themselves scatter by 0.1 to 0.3 eV. The shifts of metal–metal bonds in GaSe and InSe had the right sign and were 33% too small, but are too few for a test. No shift at a vacancy or a hydride was checked. Sites with no such form, which can be most of them, give no value. Two sites that lead to one form count once, and a quantity is over those that have it in all its methods. The methods share their atoms, so they can agree on a difference that is only the sample's scatter."], "members": [{"member": "In:Ga:Zn = 2:0:1, cooled at 30 K/ps", "note": "Over 32 values, with a standard error of about 0.01. In 10, the form leaves a lasting rearrangement of the film. In 4, the form lies over another that a wider search found at its site. In 2, the form relaxes to another structure in HSE06.", "r²SCAN": 0.06}, {"member": "In:Ga:Zn = 5:1:3, cooled at 10 K/ps", "note": "Over 25 values, with a standard error of about 0.01. In 2, the form lies over another that a wider search found at its site. In 6, the form leaves a lasting rearrangement of the film. In 2, the form relaxes to another structure in HSE06.", "r²SCAN": 0.07}, {"member": "In:Ga:Zn = 3:1:2, cooled at 10 K/ps", "note": "Over 29 values, with a standard error of about 0.02. In 4, the form leaves a lasting rearrangement of the film. In 2, the form lies over another that a wider search found at its site. In 2, the form relaxes to another structure in HSE06.", "r²SCAN": 0.07}, {"member": "In:Ga:Zn = 4:2:3, cooled at 10 K/ps", "note": "Over 24 values, with a standard error of about 0.02. In 3, the form lies over another that a wider search found at its site. In 5, the form leaves a lasting rearrangement of the film. In 2, the form relaxes to another structure in HSE06.", "r²SCAN": 0.09}, {"member": "In:Ga:Zn = 1:1:1, cooled at 10 K/ps", "note": "Over 66 values, with a standard error of about 0.01. In 13, the form lies over another that a wider search found at its site. In 21, the form leaves a lasting rearrangement of the film. In 1, the form relaxes to another structure in HSE06.", "r²SCAN": 0.08}, {"member": "In:Ga:Zn = 1:3:2, cooled at 10 K/ps", "note": "Over 35 values, with a standard error of about 0.01. In 4, the form lies over another that a wider search found at its site. In 4, the form leaves a lasting rearrangement of the film."}, {"member": "In:Ga:Zn = 0:2:1, cooled at 10 K/ps", "note": "Over 32 values, with a standard error of about 0.02. In 13, the form leaves a lasting rearrangement of the film. In 1, the form lies over another that a wider search found at its site.", "r²SCAN": 0.1}]}, {"quantity": "the mean over a film of the change from the perfect film in the mean initial-state shift of the O other than a hydroxyl's within 4 Å of the defect at charge −1 (with two electrons trapped on metals), in eV", "methods_and_checks": ["Plane-wave PAW DFT in VASP 6.6.1, with the potentials In_d, Ga_d_GW, Zn, O and H, at 450 eV, in a periodic amorphous cell of about 72 metal atoms, made self-consistent at the one k-point (¼, ¼, ¼). Each run begins with a rough one in PBEsol, which in a charged cell gives a BRMIX warning, as it starts from neutral atoms. Every run is a single point at a structure that r²SCAN relaxed in our DFT code, in a cell that a learned potential had quenched. A defect's structure is a minimum from a search about one site. It needn't be the lowest there, nor its charge the stable one. The cell has one defect for about 100 O, and a uniform background cancels any charge. Its O are matched to the perfect film's by the least movement, which also names any vacant site, and a distance from the defect is from the nearest of that site and its H. r²SCAN and LAK are meta-GGAs, and HSE06 is a screened hybrid. A shift is a core electron's binding energy, as XPS sees it, less its element's mean in the perfect cell. An initial-state shift has no hole, and is that of the depth of r²SCAN's 1s level, for the metals too. A shift with the hole comes from the cost in total energy of taking an electron from one atom's O 1s, In 3d, Ga 2p or Zn 2p shell and out of the cell, while the valence electrons relax, without spin, and the atoms and the other core electrons are held. That cost less the 1s level's depth is set against its mean over eight O, or two atoms of that metal, drawn at random from the perfect cell, and the difference is added to the initial-state shift. A defect's cell is aligned with the perfect one on the levels of the half of the atoms that lie furthest from the defect. The atoms described are any hydroxyl's O, the nearest metal to any H on metal and, where electrons are trapped, the nearby metal or pair of metals whose spheres gain most s electrons in r²SCAN. Beside an H, those must also match the metals that hold the electrons in our DFT code. If that leaves no O or no metal, the most changed one is added, which is that within 4 Å whose 1s level the defect moves most, up or down. In, Ga and Zn count as bonded to O within 2.65, 2.35 and 2.5 Å, and to H within 2.45, 2.2 and 2.25, and H to O within 1.3. An initial-state shift can have the wrong sign beside a defect: in our first 450 or so defects, r²SCAN's hole added 0.4 to 1.0 eV at a hydroxyl, and took 0.3 to 1.0 eV from a metal with trapped electrons, 0.2 ± 0.1 from a hydride's metal and 0.1 ± 0.2 from an O beside a vacancy. Beside a charged defect that was alone, with no free carriers, the shifts would be roughly 0.2 eV higher for each positive charge and lower for each negative one, which can be 100% of them, and that isn't added. The few drawn atoms leave the zero of the shifts with a hole unsure by about 0.04 eV, or 8% of a shift of 0.5 eV. In five defects' cells, a cutoff of 600 eV or four k-points moved r²SCAN's shifts by at most 0.01 eV, or 2% of their mean size. Between gases, such shifts were within about 5% of those of PySCF with all electrons, though each metal had only two or three gases. No larger cell was tried, and no second code has repeated a film. Against hydroxyls' measured O 1s shifts in eight crystalline hydroxides and oxyhydroxides, r²SCAN's were 14% (0.16 eV) off on average, mostly too small, which passes our bar of 25%. LAK's and HSE06's were 12% off. In amorphous InGaZnO₄, ZnGa₂O₄ and ZnAl₂O₄, seven separations of O 1s from a metal's line, less the same in that metal's own oxide, were 92% (0.23 eV) off in r²SCAN, which misses that bar, though the sources themselves scatter by 0.1 to 0.3 eV. The shifts of metal–metal bonds in GaSe and InSe had the right sign and were 33% too small, but are too few for a test. No shift at a vacancy or a hydride was checked. Sites with no such form, which can be most of them, give no value. Two sites that lead to one form count once, and a quantity is over those that have it in all its methods. The methods share their atoms, so they can agree on a difference that is only the sample's scatter."], "members": [{"member": "In:Ga:Zn = 2:0:1, cooled at 30 K/ps", "note": "Over 33 values, with a standard error of about 0.02. In 18, the form leaves a lasting rearrangement of the film. In 33, the form is of a sort that in HSE06 is almost never as stable as charge +1, except in Ga-rich films with no In. In 28, the form is shallow in r²SCAN, and may ionise in a larger cell. In 8, the form lies over another that a wider search found at its site. In 4, the form relaxes to another structure in HSE06.", "r²SCAN": -0.02}, {"member": "In:Ga:Zn = 5:1:3, cooled at 10 K/ps", "note": "Over 26 values, with a standard error of about 0.02. In 20, the form is shallow in r²SCAN, and may ionise in a larger cell. In 7, the form lies over another that a wider search found at its site. In 26, the form is of a sort that in HSE06 is almost never as stable as charge +1, except in Ga-rich films with no In. In 18, the form leaves a lasting rearrangement of the film. In 3, the form relaxes to another structure in HSE06.", "r²SCAN": -0.03}, {"member": "In:Ga:Zn = 3:1:2, cooled at 10 K/ps", "note": "Over 28 values, with a standard error of about 0.03. In 20, the form is shallow in r²SCAN, and may ionise in a larger cell. In 28, the form is of a sort that in HSE06 is almost never as stable as charge +1, except in Ga-rich films with no In. In 11, the form leaves a lasting rearrangement of the film. In 3, the form relaxes to another structure in HSE06. In 3, the form lies over another that a wider search found at its site.", "r²SCAN": -0.03}, {"member": "In:Ga:Zn = 4:2:3, cooled at 10 K/ps", "note": "Over 24 values, with a standard error of about 0.02. In 16, the form is shallow in r²SCAN, and may ionise in a larger cell. In 24, the form is of a sort that in HSE06 is almost never as stable as charge +1, except in Ga-rich films with no In. In 10, the form leaves a lasting rearrangement of the film. In 2, the form lies over another that a wider search found at its site.", "r²SCAN": -0.08}, {"member": "In:Ga:Zn = 1:1:1, cooled at 10 K/ps", "note": "Over 64 values, with a standard error of about 0.01. In 30, the form is shallow in r²SCAN, and may ionise in a larger cell. In 41, the form leaves a lasting rearrangement of the film. In 15, the form lies over another that a wider search found at its site. In 64, the form is of a sort that in HSE06 is almost never as stable as charge +1, except in Ga-rich films with no In. In 4, the form relaxes to another structure in HSE06.", "r²SCAN": -0.05}, {"member": "In:Ga:Zn = 1:3:2, cooled at 10 K/ps", "note": "Over 33 values, with a standard error of about 0.02. In 33, the form is of a sort that in HSE06 is almost never as stable as charge +1, except in Ga-rich films with no In. In 13, the form leaves a lasting rearrangement of the film. In 5, the form is shallow in r²SCAN, and may ionise in a larger cell. In 8, the form lies over another that a wider search found at its site.", "r²SCAN": -0.05}, {"member": "In:Ga:Zn = 0:2:1, cooled at 10 K/ps", "note": "Over 34 values, with a standard error of about 0.02. In 21, the form leaves a lasting rearrangement of the film. In 6, the form lies over another that a wider search found at its site. In 34, the form is of a sort that in HSE06 is almost never as stable as charge +1, except in Ga-rich films with no In. In 2, the form is shallow in r²SCAN, and may ionise in a larger cell. In 1, the form relaxes to another structure in HSE06.", "r²SCAN": -0.07}]}, {"quantity": "the mean over a film of the change from the perfect film in the mean initial-state shift of the O within 4 Å of the defect at charge −1, in eV", "methods_and_checks": ["Plane-wave PAW DFT in VASP 6.6.1, with the potentials In_d, Ga_d_GW, Zn, O and H, at 450 eV, in a periodic amorphous cell of about 72 metal atoms, made self-consistent at the one k-point (¼, ¼, ¼). Each run begins with a rough one in PBEsol, which in a charged cell gives a BRMIX warning, as it starts from neutral atoms. Every run is a single point at a structure that r²SCAN relaxed in our DFT code, in a cell that a learned potential had quenched. A defect's structure is a minimum from a search about one site. It needn't be the lowest there, nor its charge the stable one. The cell has one defect for about 100 O, and a uniform background cancels any charge. Its O are matched to the perfect film's by the least movement, which also names any vacant site, and a distance from the defect is from the nearest of that site and its H. r²SCAN and LAK are meta-GGAs, and HSE06 is a screened hybrid. A shift is a core electron's binding energy, as XPS sees it, less its element's mean in the perfect cell. An initial-state shift has no hole, and is that of the depth of r²SCAN's 1s level, for the metals too. A shift with the hole comes from the cost in total energy of taking an electron from one atom's O 1s, In 3d, Ga 2p or Zn 2p shell and out of the cell, while the valence electrons relax, without spin, and the atoms and the other core electrons are held. That cost less the 1s level's depth is set against its mean over eight O, or two atoms of that metal, drawn at random from the perfect cell, and the difference is added to the initial-state shift. A defect's cell is aligned with the perfect one on the levels of the half of the atoms that lie furthest from the defect. The atoms described are any hydroxyl's O, the nearest metal to any H on metal and, where electrons are trapped, the nearby metal or pair of metals whose spheres gain most s electrons in r²SCAN. Beside an H, those must also match the metals that hold the electrons in our DFT code. If that leaves no O or no metal, the most changed one is added, which is that within 4 Å whose 1s level the defect moves most, up or down. In, Ga and Zn count as bonded to O within 2.65, 2.35 and 2.5 Å, and to H within 2.45, 2.2 and 2.25, and H to O within 1.3. An initial-state shift can have the wrong sign beside a defect: in our first 450 or so defects, r²SCAN's hole added 0.4 to 1.0 eV at a hydroxyl, and took 0.3 to 1.0 eV from a metal with trapped electrons, 0.2 ± 0.1 from a hydride's metal and 0.1 ± 0.2 from an O beside a vacancy. Beside a charged defect that was alone, with no free carriers, the shifts would be roughly 0.2 eV higher for each positive charge and lower for each negative one, which can be 100% of them, and that isn't added. The few drawn atoms leave the zero of the shifts with a hole unsure by about 0.04 eV, or 8% of a shift of 0.5 eV. In five defects' cells, a cutoff of 600 eV or four k-points moved r²SCAN's shifts by at most 0.01 eV, or 2% of their mean size. Between gases, such shifts were within about 5% of those of PySCF with all electrons, though each metal had only two or three gases. No larger cell was tried, and no second code has repeated a film. Against hydroxyls' measured O 1s shifts in eight crystalline hydroxides and oxyhydroxides, r²SCAN's were 14% (0.16 eV) off on average, mostly too small, which passes our bar of 25%. LAK's and HSE06's were 12% off. In amorphous InGaZnO₄, ZnGa₂O₄ and ZnAl₂O₄, seven separations of O 1s from a metal's line, less the same in that metal's own oxide, were 92% (0.23 eV) off in r²SCAN, which misses that bar, though the sources themselves scatter by 0.1 to 0.3 eV. The shifts of metal–metal bonds in GaSe and InSe had the right sign and were 33% too small, but are too few for a test. No shift at a vacancy or a hydride was checked. Sites with no such form, which can be most of them, give no value. Two sites that lead to one form count once, and a quantity is over those that have it in all its methods. The methods share their atoms, so they can agree on a difference that is only the sample's scatter."], "members": [{"member": "In:Ga:Zn = 2:0:1, cooled at 30 K/ps", "note": "Over 33 values, with a standard error of about 0.01. In 33, the form is of a sort that usually isn't the lowest at this charge. In 1, the form lies over another that a wider search found at its site. In 2, the form relaxes to another structure in HSE06. In 10, the form leaves a lasting rearrangement of the film. In 1, the form is shallow in r²SCAN, and may ionise in a larger cell.", "r²SCAN": -0.06}, {"member": "In:Ga:Zn = 5:1:3, cooled at 10 K/ps", "note": "Over 24 values, with a standard error of about 0.02. In 24, the form is of a sort that usually isn't the lowest at this charge. In 6, the form leaves a lasting rearrangement of the film.", "r²SCAN": -0.1}, {"member": "In:Ga:Zn = 3:1:2, cooled at 10 K/ps", "note": "Over 28 values, with a standard error of about 0.01. In 28, the form is of a sort that usually isn't the lowest at this charge. In 8, the form leaves a lasting rearrangement of the film. In 2, the form relaxes to another structure in HSE06.", "r²SCAN": -0.1}, {"member": "In:Ga:Zn = 4:2:3, cooled at 10 K/ps", "note": "Over 24 values, with a standard error of about 0.02. In 24, the form is of a sort that usually isn't the lowest at this charge. In 7, the form leaves a lasting rearrangement of the film.", "r²SCAN": -0.13}, {"member": "In:Ga:Zn = 1:1:1, cooled at 10 K/ps", "note": "Over 66 values, with a standard error of about 0.01. In 5, the form lies over another that a wider search found at its site. In 66, the form is of a sort that usually isn't the lowest at this charge. In 22, the form leaves a lasting rearrangement of the film. In 3, the form relaxes to another structure in HSE06."}, {"member": "In:Ga:Zn = 1:3:2, cooled at 10 K/ps", "note": "Over 31 values, with a standard error of about 0.02. In 31, the form is of a sort that usually isn't the lowest at this charge. In 1, the form relaxes to another structure in HSE06. In 8, the form leaves a lasting rearrangement of the film. In 1, the form lies over another that a wider search found at its site."}, {"member": "In:Ga:Zn = 0:2:1, cooled at 10 K/ps", "note": "Over 32 values, with a standard error of about 0.02. In 14, the form leaves a lasting rearrangement of the film. In 32, the form is of a sort that usually isn't the lowest at this charge.", "r²SCAN": -0.11}]}, {"quantity": "the mean over a film of the change from the perfect film in the number of the cell's O other than a hydroxyl's with an initial-state shift of over +0.8 eV at charge +1", "methods_and_checks": ["Plane-wave PAW DFT in VASP 6.6.1, with the potentials In_d, Ga_d_GW, Zn, O and H, at 450 eV, in a periodic amorphous cell of about 72 metal atoms, made self-consistent at the one k-point (¼, ¼, ¼). Each run begins with a rough one in PBEsol, which in a charged cell gives a BRMIX warning, as it starts from neutral atoms. Every run is a single point at a structure that r²SCAN relaxed in our DFT code, in a cell that a learned potential had quenched. A defect's structure is a minimum from a search about one site. It needn't be the lowest there, nor its charge the stable one. The cell has one defect for about 100 O, and a uniform background cancels any charge. Its O are matched to the perfect film's by the least movement, which also names any vacant site, and a distance from the defect is from the nearest of that site and its H. r²SCAN and LAK are meta-GGAs, and HSE06 is a screened hybrid. A shift is a core electron's binding energy, as XPS sees it, less its element's mean in the perfect cell. An initial-state shift has no hole, and is that of the depth of r²SCAN's 1s level, for the metals too. A shift with the hole comes from the cost in total energy of taking an electron from one atom's O 1s, In 3d, Ga 2p or Zn 2p shell and out of the cell, while the valence electrons relax, without spin, and the atoms and the other core electrons are held. That cost less the 1s level's depth is set against its mean over eight O, or two atoms of that metal, drawn at random from the perfect cell, and the difference is added to the initial-state shift. A defect's cell is aligned with the perfect one on the levels of the half of the atoms that lie furthest from the defect. The atoms described are any hydroxyl's O, the nearest metal to any H on metal and, where electrons are trapped, the nearby metal or pair of metals whose spheres gain most s electrons in r²SCAN. Beside an H, those must also match the metals that hold the electrons in our DFT code. If that leaves no O or no metal, the most changed one is added, which is that within 4 Å whose 1s level the defect moves most, up or down. In, Ga and Zn count as bonded to O within 2.65, 2.35 and 2.5 Å, and to H within 2.45, 2.2 and 2.25, and H to O within 1.3. An initial-state shift can have the wrong sign beside a defect: in our first 450 or so defects, r²SCAN's hole added 0.4 to 1.0 eV at a hydroxyl, and took 0.3 to 1.0 eV from a metal with trapped electrons, 0.2 ± 0.1 from a hydride's metal and 0.1 ± 0.2 from an O beside a vacancy. Beside a charged defect that was alone, with no free carriers, the shifts would be roughly 0.2 eV higher for each positive charge and lower for each negative one, which can be 100% of them, and that isn't added. The few drawn atoms leave the zero of the shifts with a hole unsure by about 0.04 eV, or 8% of a shift of 0.5 eV. In five defects' cells, a cutoff of 600 eV or four k-points moved r²SCAN's shifts by at most 0.01 eV, or 2% of their mean size. Between gases, such shifts were within about 5% of those of PySCF with all electrons, though each metal had only two or three gases. No larger cell was tried, and no second code has repeated a film. Against hydroxyls' measured O 1s shifts in eight crystalline hydroxides and oxyhydroxides, r²SCAN's were 14% (0.16 eV) off on average, mostly too small, which passes our bar of 25%. LAK's and HSE06's were 12% off. In amorphous InGaZnO₄, ZnGa₂O₄ and ZnAl₂O₄, seven separations of O 1s from a metal's line, less the same in that metal's own oxide, were 92% (0.23 eV) off in r²SCAN, which misses that bar, though the sources themselves scatter by 0.1 to 0.3 eV. The shifts of metal–metal bonds in GaSe and InSe had the right sign and were 33% too small, but are too few for a test. No shift at a vacancy or a hydride was checked. Sites with no such form, which can be most of them, give no value. Two sites that lead to one form count once, and a quantity is over those that have it in all its methods. The methods share their atoms, so they can agree on a difference that is only the sample's scatter."], "members": [{"member": "In:Ga:Zn = 2:0:1, cooled at 30 K/ps", "note": "Over 32 values, with a standard error of about 0.11. In 10, the form leaves a lasting rearrangement of the film. In 4, the form lies over another that a wider search found at its site. In 2, the form relaxes to another structure in HSE06.", "r²SCAN": 0.28}, {"member": "In:Ga:Zn = 5:1:3, cooled at 10 K/ps", "note": "Over 25 values, with a standard error of about 0.15. In 2, the form lies over another that a wider search found at its site. In 6, the form leaves a lasting rearrangement of the film. In 2, the form relaxes to another structure in HSE06.", "r²SCAN": 0.32}, {"member": "In:Ga:Zn = 3:1:2, cooled at 10 K/ps", "note": "Over 29 values, with a standard error of about 0.23. In 4, the form leaves a lasting rearrangement of the film. In 2, the form lies over another that a wider search found at its site. In 2, the form relaxes to another structure in HSE06."}, {"member": "In:Ga:Zn = 4:2:3, cooled at 10 K/ps", "note": "Over 24 values, with a standard error of about 0.17. In 3, the form lies over another that a wider search found at its site. In 5, the form leaves a lasting rearrangement of the film. In 2, the form relaxes to another structure in HSE06.", "r²SCAN": 0.25}, {"member": "In:Ga:Zn = 1:1:1, cooled at 10 K/ps", "note": "Over 66 values, with a standard error of about 0.11. In 13, the form lies over another that a wider search found at its site. In 21, the form leaves a lasting rearrangement of the film. In 1, the form relaxes to another structure in HSE06.", "r²SCAN": 0.42}, {"member": "In:Ga:Zn = 1:3:2, cooled at 10 K/ps", "note": "Over 35 values, with a standard error of about 0.09. In 4, the form lies over another that a wider search found at its site. In 4, the form leaves a lasting rearrangement of the film.", "r²SCAN": 0.51}, {"member": "In:Ga:Zn = 0:2:1, cooled at 10 K/ps", "note": "Over 32 values, with a standard error of about 0.22. In 13, the form leaves a lasting rearrangement of the film. In 1, the form lies over another that a wider search found at its site.", "r²SCAN": 0.44}]}, {"quantity": "the mean over a film of the change from the perfect film in the number of the cell's O other than a hydroxyl's with an initial-state shift of over +0.8 eV at charge −1 (with two electrons trapped on metals)", "methods_and_checks": ["Plane-wave PAW DFT in VASP 6.6.1, with the potentials In_d, Ga_d_GW, Zn, O and H, at 450 eV, in a periodic amorphous cell of about 72 metal atoms, made self-consistent at the one k-point (¼, ¼, ¼). Each run begins with a rough one in PBEsol, which in a charged cell gives a BRMIX warning, as it starts from neutral atoms. Every run is a single point at a structure that r²SCAN relaxed in our DFT code, in a cell that a learned potential had quenched. A defect's structure is a minimum from a search about one site. It needn't be the lowest there, nor its charge the stable one. The cell has one defect for about 100 O, and a uniform background cancels any charge. Its O are matched to the perfect film's by the least movement, which also names any vacant site, and a distance from the defect is from the nearest of that site and its H. r²SCAN and LAK are meta-GGAs, and HSE06 is a screened hybrid. A shift is a core electron's binding energy, as XPS sees it, less its element's mean in the perfect cell. An initial-state shift has no hole, and is that of the depth of r²SCAN's 1s level, for the metals too. A shift with the hole comes from the cost in total energy of taking an electron from one atom's O 1s, In 3d, Ga 2p or Zn 2p shell and out of the cell, while the valence electrons relax, without spin, and the atoms and the other core electrons are held. That cost less the 1s level's depth is set against its mean over eight O, or two atoms of that metal, drawn at random from the perfect cell, and the difference is added to the initial-state shift. A defect's cell is aligned with the perfect one on the levels of the half of the atoms that lie furthest from the defect. The atoms described are any hydroxyl's O, the nearest metal to any H on metal and, where electrons are trapped, the nearby metal or pair of metals whose spheres gain most s electrons in r²SCAN. Beside an H, those must also match the metals that hold the electrons in our DFT code. If that leaves no O or no metal, the most changed one is added, which is that within 4 Å whose 1s level the defect moves most, up or down. In, Ga and Zn count as bonded to O within 2.65, 2.35 and 2.5 Å, and to H within 2.45, 2.2 and 2.25, and H to O within 1.3. An initial-state shift can have the wrong sign beside a defect: in our first 450 or so defects, r²SCAN's hole added 0.4 to 1.0 eV at a hydroxyl, and took 0.3 to 1.0 eV from a metal with trapped electrons, 0.2 ± 0.1 from a hydride's metal and 0.1 ± 0.2 from an O beside a vacancy. Beside a charged defect that was alone, with no free carriers, the shifts would be roughly 0.2 eV higher for each positive charge and lower for each negative one, which can be 100% of them, and that isn't added. The few drawn atoms leave the zero of the shifts with a hole unsure by about 0.04 eV, or 8% of a shift of 0.5 eV. In five defects' cells, a cutoff of 600 eV or four k-points moved r²SCAN's shifts by at most 0.01 eV, or 2% of their mean size. Between gases, such shifts were within about 5% of those of PySCF with all electrons, though each metal had only two or three gases. No larger cell was tried, and no second code has repeated a film. Against hydroxyls' measured O 1s shifts in eight crystalline hydroxides and oxyhydroxides, r²SCAN's were 14% (0.16 eV) off on average, mostly too small, which passes our bar of 25%. LAK's and HSE06's were 12% off. In amorphous InGaZnO₄, ZnGa₂O₄ and ZnAl₂O₄, seven separations of O 1s from a metal's line, less the same in that metal's own oxide, were 92% (0.23 eV) off in r²SCAN, which misses that bar, though the sources themselves scatter by 0.1 to 0.3 eV. The shifts of metal–metal bonds in GaSe and InSe had the right sign and were 33% too small, but are too few for a test. No shift at a vacancy or a hydride was checked. Sites with no such form, which can be most of them, give no value. Two sites that lead to one form count once, and a quantity is over those that have it in all its methods. The methods share their atoms, so they can agree on a difference that is only the sample's scatter."], "members": [{"member": "In:Ga:Zn = 2:0:1, cooled at 30 K/ps", "note": "Over 33 values, with a standard error of about 0.13. In 18, the form leaves a lasting rearrangement of the film. In 33, the form is of a sort that in HSE06 is almost never as stable as charge +1, except in Ga-rich films with no In. In 28, the form is shallow in r²SCAN, and may ionise in a larger cell. In 8, the form lies over another that a wider search found at its site. In 4, the form relaxes to another structure in HSE06."}, {"member": "In:Ga:Zn = 5:1:3, cooled at 10 K/ps", "note": "Over 26 values, with a standard error of about 0.16. In 20, the form is shallow in r²SCAN, and may ionise in a larger cell. In 7, the form lies over another that a wider search found at its site. In 26, the form is of a sort that in HSE06 is almost never as stable as charge +1, except in Ga-rich films with no In. In 18, the form leaves a lasting rearrangement of the film. In 3, the form relaxes to another structure in HSE06.", "r²SCAN": -0.38}, {"member": "In:Ga:Zn = 3:1:2, cooled at 10 K/ps", "note": "Over 28 values, with a standard error of about 0.22. In 20, the form is shallow in r²SCAN, and may ionise in a larger cell. In 28, the form is of a sort that in HSE06 is almost never as stable as charge +1, except in Ga-rich films with no In. In 11, the form leaves a lasting rearrangement of the film. In 3, the form relaxes to another structure in HSE06. In 3, the form lies over another that a wider search found at its site.", "r²SCAN": -0.04}, {"member": "In:Ga:Zn = 4:2:3, cooled at 10 K/ps", "note": "Over 24 values, with a standard error of about 0.28. In 16, the form is shallow in r²SCAN, and may ionise in a larger cell. In 24, the form is of a sort that in HSE06 is almost never as stable as charge +1, except in Ga-rich films with no In. In 10, the form leaves a lasting rearrangement of the film. In 2, the form lies over another that a wider search found at its site.", "r²SCAN": -0.67}, {"member": "In:Ga:Zn = 1:1:1, cooled at 10 K/ps", "note": "Over 64 values, with a standard error of about 0.12. In 30, the form is shallow in r²SCAN, and may ionise in a larger cell. In 41, the form leaves a lasting rearrangement of the film. In 15, the form lies over another that a wider search found at its site. In 64, the form is of a sort that in HSE06 is almost never as stable as charge +1, except in Ga-rich films with no In. In 4, the form relaxes to another structure in HSE06.", "r²SCAN": -0.05}, {"member": "In:Ga:Zn = 1:3:2, cooled at 10 K/ps", "note": "Over 33 values, with a standard error of about 0.15. In 33, the form is of a sort that in HSE06 is almost never as stable as charge +1, except in Ga-rich films with no In. In 13, the form leaves a lasting rearrangement of the film. In 5, the form is shallow in r²SCAN, and may ionise in a larger cell. In 8, the form lies over another that a wider search found at its site.", "r²SCAN": 0.03}, {"member": "In:Ga:Zn = 0:2:1, cooled at 10 K/ps", "note": "Over 34 values, with a standard error of about 0.19. In 21, the form leaves a lasting rearrangement of the film. In 6, the form lies over another that a wider search found at its site. In 34, the form is of a sort that in HSE06 is almost never as stable as charge +1, except in Ga-rich films with no In. In 2, the form is shallow in r²SCAN, and may ionise in a larger cell. In 1, the form relaxes to another structure in HSE06.", "r²SCAN": -0.85}]}, {"quantity": "the mean over a film of the change from the perfect film in the number of the cell's O with an initial-state shift of over +0.8 eV at charge −1", "methods_and_checks": ["Plane-wave PAW DFT in VASP 6.6.1, with the potentials In_d, Ga_d_GW, Zn, O and H, at 450 eV, in a periodic amorphous cell of about 72 metal atoms, made self-consistent at the one k-point (¼, ¼, ¼). Each run begins with a rough one in PBEsol, which in a charged cell gives a BRMIX warning, as it starts from neutral atoms. Every run is a single point at a structure that r²SCAN relaxed in our DFT code, in a cell that a learned potential had quenched. A defect's structure is a minimum from a search about one site. It needn't be the lowest there, nor its charge the stable one. The cell has one defect for about 100 O, and a uniform background cancels any charge. Its O are matched to the perfect film's by the least movement, which also names any vacant site, and a distance from the defect is from the nearest of that site and its H. r²SCAN and LAK are meta-GGAs, and HSE06 is a screened hybrid. A shift is a core electron's binding energy, as XPS sees it, less its element's mean in the perfect cell. An initial-state shift has no hole, and is that of the depth of r²SCAN's 1s level, for the metals too. A shift with the hole comes from the cost in total energy of taking an electron from one atom's O 1s, In 3d, Ga 2p or Zn 2p shell and out of the cell, while the valence electrons relax, without spin, and the atoms and the other core electrons are held. That cost less the 1s level's depth is set against its mean over eight O, or two atoms of that metal, drawn at random from the perfect cell, and the difference is added to the initial-state shift. A defect's cell is aligned with the perfect one on the levels of the half of the atoms that lie furthest from the defect. The atoms described are any hydroxyl's O, the nearest metal to any H on metal and, where electrons are trapped, the nearby metal or pair of metals whose spheres gain most s electrons in r²SCAN. Beside an H, those must also match the metals that hold the electrons in our DFT code. If that leaves no O or no metal, the most changed one is added, which is that within 4 Å whose 1s level the defect moves most, up or down. In, Ga and Zn count as bonded to O within 2.65, 2.35 and 2.5 Å, and to H within 2.45, 2.2 and 2.25, and H to O within 1.3. An initial-state shift can have the wrong sign beside a defect: in our first 450 or so defects, r²SCAN's hole added 0.4 to 1.0 eV at a hydroxyl, and took 0.3 to 1.0 eV from a metal with trapped electrons, 0.2 ± 0.1 from a hydride's metal and 0.1 ± 0.2 from an O beside a vacancy. Beside a charged defect that was alone, with no free carriers, the shifts would be roughly 0.2 eV higher for each positive charge and lower for each negative one, which can be 100% of them, and that isn't added. The few drawn atoms leave the zero of the shifts with a hole unsure by about 0.04 eV, or 8% of a shift of 0.5 eV. In five defects' cells, a cutoff of 600 eV or four k-points moved r²SCAN's shifts by at most 0.01 eV, or 2% of their mean size. Between gases, such shifts were within about 5% of those of PySCF with all electrons, though each metal had only two or three gases. No larger cell was tried, and no second code has repeated a film. Against hydroxyls' measured O 1s shifts in eight crystalline hydroxides and oxyhydroxides, r²SCAN's were 14% (0.16 eV) off on average, mostly too small, which passes our bar of 25%. LAK's and HSE06's were 12% off. In amorphous InGaZnO₄, ZnGa₂O₄ and ZnAl₂O₄, seven separations of O 1s from a metal's line, less the same in that metal's own oxide, were 92% (0.23 eV) off in r²SCAN, which misses that bar, though the sources themselves scatter by 0.1 to 0.3 eV. The shifts of metal–metal bonds in GaSe and InSe had the right sign and were 33% too small, but are too few for a test. No shift at a vacancy or a hydride was checked. Sites with no such form, which can be most of them, give no value. Two sites that lead to one form count once, and a quantity is over those that have it in all its methods. The methods share their atoms, so they can agree on a difference that is only the sample's scatter."], "members": [{"member": "In:Ga:Zn = 2:0:1, cooled at 30 K/ps", "note": "Over 33 values, with a standard error of about 0.10. In 33, the form is of a sort that usually isn't the lowest at this charge. In 1, the form lies over another that a wider search found at its site. In 2, the form relaxes to another structure in HSE06. In 10, the form leaves a lasting rearrangement of the film. In 1, the form is shallow in r²SCAN, and may ionise in a larger cell.", "r²SCAN": 0.03}, {"member": "In:Ga:Zn = 5:1:3, cooled at 10 K/ps", "note": "Over 24 values, with a standard error of about 0.15. In 24, the form is of a sort that usually isn't the lowest at this charge. In 6, the form leaves a lasting rearrangement of the film.", "r²SCAN": -0.08}, {"member": "In:Ga:Zn = 3:1:2, cooled at 10 K/ps", "note": "Over 28 values, with a standard error of about 0.16. In 28, the form is of a sort that usually isn't the lowest at this charge. In 8, the form leaves a lasting rearrangement of the film. In 2, the form relaxes to another structure in HSE06."}, {"member": "In:Ga:Zn = 4:2:3, cooled at 10 K/ps", "note": "Over 24 values, with a standard error of about 0.17. In 24, the form is of a sort that usually isn't the lowest at this charge. In 7, the form leaves a lasting rearrangement of the film.", "r²SCAN": -0.42}, {"member": "In:Ga:Zn = 1:1:1, cooled at 10 K/ps", "note": "Over 66 values, with a standard error of about 0.10. In 5, the form lies over another that a wider search found at its site. In 66, the form is of a sort that usually isn't the lowest at this charge. In 22, the form leaves a lasting rearrangement of the film. In 3, the form relaxes to another structure in HSE06.", "r²SCAN": -0.03}, {"member": "In:Ga:Zn = 1:3:2, cooled at 10 K/ps", "note": "Over 31 values, with a standard error of about 0.13. In 31, the form is of a sort that usually isn't the lowest at this charge. In 1, the form relaxes to another structure in HSE06. In 8, the form leaves a lasting rearrangement of the film. In 1, the form lies over another that a wider search found at its site.", "r²SCAN": -0.03}, {"member": "In:Ga:Zn = 0:2:1, cooled at 10 K/ps", "note": "Over 32 values, with a standard error of about 0.19. In 14, the form leaves a lasting rearrangement of the film. In 32, the form is of a sort that usually isn't the lowest at this charge.", "r²SCAN": -0.78}]}, {"quantity": "the mean over a film of the Ga 2p shift of a metal with a share of the trapped electrons at charge −1 (with two electrons trapped on metals), with the hole, in eV", "methods_and_checks": ["Plane-wave PAW DFT in VASP 6.6.1, with the potentials In_d, Ga_d_GW, Zn, O and H, at 450 eV, in a periodic amorphous cell of about 72 metal atoms, made self-consistent at the one k-point (¼, ¼, ¼). Each run begins with a rough one in PBEsol, which in a charged cell gives a BRMIX warning, as it starts from neutral atoms. Every run is a single point at a structure that r²SCAN relaxed in our DFT code, in a cell that a learned potential had quenched. A defect's structure is a minimum from a search about one site. It needn't be the lowest there, nor its charge the stable one. The cell has one defect for about 100 O, and a uniform background cancels any charge. Its O are matched to the perfect film's by the least movement, which also names any vacant site, and a distance from the defect is from the nearest of that site and its H. r²SCAN and LAK are meta-GGAs, and HSE06 is a screened hybrid. A shift is a core electron's binding energy, as XPS sees it, less its element's mean in the perfect cell. An initial-state shift has no hole, and is that of the depth of r²SCAN's 1s level, for the metals too. A shift with the hole comes from the cost in total energy of taking an electron from one atom's O 1s, In 3d, Ga 2p or Zn 2p shell and out of the cell, while the valence electrons relax, without spin, and the atoms and the other core electrons are held. That cost less the 1s level's depth is set against its mean over eight O, or two atoms of that metal, drawn at random from the perfect cell, and the difference is added to the initial-state shift. A defect's cell is aligned with the perfect one on the levels of the half of the atoms that lie furthest from the defect. The atoms described are any hydroxyl's O, the nearest metal to any H on metal and, where electrons are trapped, the nearby metal or pair of metals whose spheres gain most s electrons in r²SCAN. Beside an H, those must also match the metals that hold the electrons in our DFT code. If that leaves no O or no metal, the most changed one is added, which is that within 4 Å whose 1s level the defect moves most, up or down. In, Ga and Zn count as bonded to O within 2.65, 2.35 and 2.5 Å, and to H within 2.45, 2.2 and 2.25, and H to O within 1.3. An initial-state shift can have the wrong sign beside a defect: in our first 450 or so defects, r²SCAN's hole added 0.4 to 1.0 eV at a hydroxyl, and took 0.3 to 1.0 eV from a metal with trapped electrons, 0.2 ± 0.1 from a hydride's metal and 0.1 ± 0.2 from an O beside a vacancy. Beside a charged defect that was alone, with no free carriers, the shifts would be roughly 0.2 eV higher for each positive charge and lower for each negative one, which can be 100% of them, and that isn't added. The few drawn atoms leave the zero of the shifts with a hole unsure by about 0.04 eV, or 8% of a shift of 0.5 eV. In five defects' cells, a cutoff of 600 eV or four k-points moved r²SCAN's shifts by at most 0.01 eV, or 2% of their mean size. Between gases, such shifts were within about 5% of those of PySCF with all electrons, though each metal had only two or three gases. No larger cell was tried, and no second code has repeated a film. Against hydroxyls' measured O 1s shifts in eight crystalline hydroxides and oxyhydroxides, r²SCAN's were 14% (0.16 eV) off on average, mostly too small, which passes our bar of 25%. LAK's and HSE06's were 12% off. In amorphous InGaZnO₄, ZnGa₂O₄ and ZnAl₂O₄, seven separations of O 1s from a metal's line, less the same in that metal's own oxide, were 92% (0.23 eV) off in r²SCAN, which misses that bar, though the sources themselves scatter by 0.1 to 0.3 eV. The shifts of metal–metal bonds in GaSe and InSe had the right sign and were 33% too small, but are too few for a test. No shift at a vacancy or a hydride was checked. Sites with no such form, which can be most of them, give no value. Two sites that lead to one form count once, and a quantity is over those that have it in all its methods. The methods share their atoms, so they can agree on a difference that is only the sample's scatter."], "members": [{"member": "In:Ga:Zn = 3:1:2, cooled at 10 K/ps", "note": "Over 7 values, with a standard error of about 0.11. In 7, the form is of a sort that in HSE06 is almost never as stable as charge +1, except in Ga-rich films with no In. In 5, the form is shallow in r²SCAN, and may ionise in a larger cell. In 3, the form lies over another that a wider search found at its site. In 1, the form leaves a lasting rearrangement of the film.", "r²SCAN": -0.63, "LAK": -0.69, "HSE06": -0.72}, {"member": "In:Ga:Zn = 4:2:3, cooled at 10 K/ps", "note": "Over 4 values, with a standard error of about 0.10. In 1, the form lies over another that a wider search found at its site. In 4, the form is of a sort that in HSE06 is almost never as stable as charge +1, except in Ga-rich films with no In. In 1, the form leaves a lasting rearrangement of the film.", "r²SCAN": -0.35, "LAK": -0.39, "HSE06": -0.38}, {"member": "In:Ga:Zn = 1:1:1, cooled at 10 K/ps", "note": "Over 18 values, with a standard error of about 0.06. In 5, the form lies over another that a wider search found at its site. In 18, the form is of a sort that in HSE06 is almost never as stable as charge +1, except in Ga-rich films with no In. In 9, the form leaves a lasting rearrangement of the film. In 5, the form is shallow in r²SCAN, and may ionise in a larger cell.", "r²SCAN": -0.53, "LAK": -0.58, "HSE06": -0.59}, {"member": "In:Ga:Zn = 1:3:2, cooled at 10 K/ps", "note": "Over 20 values, with a standard error of about 0.06. In 20, the form is of a sort that in HSE06 is almost never as stable as charge +1, except in Ga-rich films with no In. In 10, the form leaves a lasting rearrangement of the film. In 6, the form lies over another that a wider search found at its site.", "r²SCAN": -0.45, "LAK": -0.47, "HSE06": -0.49}, {"member": "In:Ga:Zn = 0:2:1, cooled at 10 K/ps", "note": "Over 39 values, with a standard error of about 0.04. In 25, the form leaves a lasting rearrangement of the film. In 8, the form lies over another that a wider search found at its site. In 39, the form is of a sort that in HSE06 is almost never as stable as charge +1, except in Ga-rich films with no In. In 1, the form relaxes to another structure in HSE06.", "r²SCAN": -0.51, "LAK": -0.51, "HSE06": -0.55}], "agreement": {"margin": 0.16, "all methods": {"on_each_member's_sign": {"agree": 5, "disagree": 0}, "on_each_pair's_order": {"agree": 3, "disagree": 0, "too_close_to_tell": 7}}, "LAK against r²SCAN": {"on_each_member's_sign": {"agree": 5, "disagree": 0}, "on_each_pair's_order": {"agree": 3, "disagree": 0, "too_close_to_tell": 7}, "mean_difference": -0.034, "mean_absolute_difference_as_percent_of_the_mean_size": 6.9, "mean_absolute_difference_in_changes_between_members_as_percent_of_their_mean_size": null}, "HSE06 against r²SCAN": {"on_each_member's_sign": {"agree": 5, "disagree": 0}, "on_each_pair's_order": {"agree": 3, "disagree": 0, "too_close_to_tell": 7}, "mean_difference": -0.052, "mean_absolute_difference_as_percent_of_the_mean_size": 10.5, "mean_absolute_difference_in_changes_between_members_as_percent_of_their_mean_size": null}}}, {"quantity": "the mean over a film of the Ga 2p shift of the most changed metal within 4 Å at charge +1, with the hole, in eV", "methods_and_checks": ["Plane-wave PAW DFT in VASP 6.6.1, with the potentials In_d, Ga_d_GW, Zn, O and H, at 450 eV, in a periodic amorphous cell of about 72 metal atoms, made self-consistent at the one k-point (¼, ¼, ¼). Each run begins with a rough one in PBEsol, which in a charged cell gives a BRMIX warning, as it starts from neutral atoms. Every run is a single point at a structure that r²SCAN relaxed in our DFT code, in a cell that a learned potential had quenched. A defect's structure is a minimum from a search about one site. It needn't be the lowest there, nor its charge the stable one. The cell has one defect for about 100 O, and a uniform background cancels any charge. Its O are matched to the perfect film's by the least movement, which also names any vacant site, and a distance from the defect is from the nearest of that site and its H. r²SCAN and LAK are meta-GGAs, and HSE06 is a screened hybrid. A shift is a core electron's binding energy, as XPS sees it, less its element's mean in the perfect cell. An initial-state shift has no hole, and is that of the depth of r²SCAN's 1s level, for the metals too. A shift with the hole comes from the cost in total energy of taking an electron from one atom's O 1s, In 3d, Ga 2p or Zn 2p shell and out of the cell, while the valence electrons relax, without spin, and the atoms and the other core electrons are held. That cost less the 1s level's depth is set against its mean over eight O, or two atoms of that metal, drawn at random from the perfect cell, and the difference is added to the initial-state shift. A defect's cell is aligned with the perfect one on the levels of the half of the atoms that lie furthest from the defect. The atoms described are any hydroxyl's O, the nearest metal to any H on metal and, where electrons are trapped, the nearby metal or pair of metals whose spheres gain most s electrons in r²SCAN. Beside an H, those must also match the metals that hold the electrons in our DFT code. If that leaves no O or no metal, the most changed one is added, which is that within 4 Å whose 1s level the defect moves most, up or down. In, Ga and Zn count as bonded to O within 2.65, 2.35 and 2.5 Å, and to H within 2.45, 2.2 and 2.25, and H to O within 1.3. An initial-state shift can have the wrong sign beside a defect: in our first 450 or so defects, r²SCAN's hole added 0.4 to 1.0 eV at a hydroxyl, and took 0.3 to 1.0 eV from a metal with trapped electrons, 0.2 ± 0.1 from a hydride's metal and 0.1 ± 0.2 from an O beside a vacancy. Beside a charged defect that was alone, with no free carriers, the shifts would be roughly 0.2 eV higher for each positive charge and lower for each negative one, which can be 100% of them, and that isn't added. The few drawn atoms leave the zero of the shifts with a hole unsure by about 0.04 eV, or 8% of a shift of 0.5 eV. In five defects' cells, a cutoff of 600 eV or four k-points moved r²SCAN's shifts by at most 0.01 eV, or 2% of their mean size. Between gases, such shifts were within about 5% of those of PySCF with all electrons, though each metal had only two or three gases. No larger cell was tried, and no second code has repeated a film. Against hydroxyls' measured O 1s shifts in eight crystalline hydroxides and oxyhydroxides, r²SCAN's were 14% (0.16 eV) off on average, mostly too small, which passes our bar of 25%. LAK's and HSE06's were 12% off. In amorphous InGaZnO₄, ZnGa₂O₄ and ZnAl₂O₄, seven separations of O 1s from a metal's line, less the same in that metal's own oxide, were 92% (0.23 eV) off in r²SCAN, which misses that bar, though the sources themselves scatter by 0.1 to 0.3 eV. The shifts of metal–metal bonds in GaSe and InSe had the right sign and were 33% too small, but are too few for a test. No shift at a vacancy or a hydride was checked. Sites with no such form, which can be most of them, give no value. Two sites that lead to one form count once, and a quantity is over those that have it in all its methods. The methods share their atoms, so they can agree on a difference that is only the sample's scatter."], "members": [{"member": "In:Ga:Zn = 3:1:2, cooled at 10 K/ps", "note": "Over 7 values, with a standard error of about 0.14. In 1, the form leaves a lasting rearrangement of the film. In 1, the form lies over another that a wider search found at its site. In 1, the form relaxes to another structure in HSE06.", "r²SCAN": -0.01, "LAK": -0.01, "HSE06": -0.01}, {"member": "In:Ga:Zn = 1:1:1, cooled at 10 K/ps", "note": "Over 26 values, with a standard error of about 0.05. In 8, the form leaves a lasting rearrangement of the film. In 4, the form lies over another that a wider search found at its site.", "r²SCAN": 0.28, "LAK": 0.28, "HSE06": 0.3}, {"member": "In:Ga:Zn = 1:3:2, cooled at 10 K/ps", "note": "Over 15 values, with a standard error of about 0.06. In 3, the form lies over another that a wider search found at its site. In 2, the form leaves a lasting rearrangement of the film.", "r²SCAN": 0.38, "LAK": 0.39, "HSE06": 0.41}, {"member": "In:Ga:Zn = 0:2:1, cooled at 10 K/ps", "note": "Over 19 values, with a standard error of about 0.08. In 7, the form leaves a lasting rearrangement of the film. In 1, the form lies over another that a wider search found at its site.", "r²SCAN": 0.19, "HSE06": 0.2}]}, {"quantity": "the mean over a film of the Ga 2p shift of the nearest metal to an H on metal at charge −1, with the hole, in eV", "methods_and_checks": ["Plane-wave PAW DFT in VASP 6.6.1, with the potentials In_d, Ga_d_GW, Zn, O and H, at 450 eV, in a periodic amorphous cell of about 72 metal atoms, made self-consistent at the one k-point (¼, ¼, ¼). Each run begins with a rough one in PBEsol, which in a charged cell gives a BRMIX warning, as it starts from neutral atoms. Every run is a single point at a structure that r²SCAN relaxed in our DFT code, in a cell that a learned potential had quenched. A defect's structure is a minimum from a search about one site. It needn't be the lowest there, nor its charge the stable one. The cell has one defect for about 100 O, and a uniform background cancels any charge. Its O are matched to the perfect film's by the least movement, which also names any vacant site, and a distance from the defect is from the nearest of that site and its H. r²SCAN and LAK are meta-GGAs, and HSE06 is a screened hybrid. A shift is a core electron's binding energy, as XPS sees it, less its element's mean in the perfect cell. An initial-state shift has no hole, and is that of the depth of r²SCAN's 1s level, for the metals too. A shift with the hole comes from the cost in total energy of taking an electron from one atom's O 1s, In 3d, Ga 2p or Zn 2p shell and out of the cell, while the valence electrons relax, without spin, and the atoms and the other core electrons are held. That cost less the 1s level's depth is set against its mean over eight O, or two atoms of that metal, drawn at random from the perfect cell, and the difference is added to the initial-state shift. A defect's cell is aligned with the perfect one on the levels of the half of the atoms that lie furthest from the defect. The atoms described are any hydroxyl's O, the nearest metal to any H on metal and, where electrons are trapped, the nearby metal or pair of metals whose spheres gain most s electrons in r²SCAN. Beside an H, those must also match the metals that hold the electrons in our DFT code. If that leaves no O or no metal, the most changed one is added, which is that within 4 Å whose 1s level the defect moves most, up or down. In, Ga and Zn count as bonded to O within 2.65, 2.35 and 2.5 Å, and to H within 2.45, 2.2 and 2.25, and H to O within 1.3. An initial-state shift can have the wrong sign beside a defect: in our first 450 or so defects, r²SCAN's hole added 0.4 to 1.0 eV at a hydroxyl, and took 0.3 to 1.0 eV from a metal with trapped electrons, 0.2 ± 0.1 from a hydride's metal and 0.1 ± 0.2 from an O beside a vacancy. Beside a charged defect that was alone, with no free carriers, the shifts would be roughly 0.2 eV higher for each positive charge and lower for each negative one, which can be 100% of them, and that isn't added. The few drawn atoms leave the zero of the shifts with a hole unsure by about 0.04 eV, or 8% of a shift of 0.5 eV. In five defects' cells, a cutoff of 600 eV or four k-points moved r²SCAN's shifts by at most 0.01 eV, or 2% of their mean size. Between gases, such shifts were within about 5% of those of PySCF with all electrons, though each metal had only two or three gases. No larger cell was tried, and no second code has repeated a film. Against hydroxyls' measured O 1s shifts in eight crystalline hydroxides and oxyhydroxides, r²SCAN's were 14% (0.16 eV) off on average, mostly too small, which passes our bar of 25%. LAK's and HSE06's were 12% off. In amorphous InGaZnO₄, ZnGa₂O₄ and ZnAl₂O₄, seven separations of O 1s from a metal's line, less the same in that metal's own oxide, were 92% (0.23 eV) off in r²SCAN, which misses that bar, though the sources themselves scatter by 0.1 to 0.3 eV. The shifts of metal–metal bonds in GaSe and InSe had the right sign and were 33% too small, but are too few for a test. No shift at a vacancy or a hydride was checked. Sites with no such form, which can be most of them, give no value. Two sites that lead to one form count once, and a quantity is over those that have it in all its methods. The methods share their atoms, so they can agree on a difference that is only the sample's scatter."], "members": [{"member": "In:Ga:Zn = 3:1:2, cooled at 10 K/ps", "note": "Over 5 values, with a standard error of about 0.10. In 1, the form leaves a lasting rearrangement of the film. In 5, the form is of a sort that usually isn't the lowest at this charge. In 1, the form relaxes to another structure in HSE06.", "r²SCAN": -0.04, "LAK": -0.04, "HSE06": -0.05}, {"member": "In:Ga:Zn = 1:1:1, cooled at 10 K/ps", "note": "Over 18 values, with a standard error of about 0.06. In 18, the form is of a sort that usually isn't the lowest at this charge. In 3, the form relaxes to another structure in HSE06. In 5, the form leaves a lasting rearrangement of the film. In 2, the form lies over another that a wider search found at its site.", "r²SCAN": -0.17, "LAK": -0.17, "HSE06": -0.19}, {"member": "In:Ga:Zn = 1:3:2, cooled at 10 K/ps", "note": "Over 12 values, with a standard error of about 0.07. In 12, the form is of a sort that usually isn't the lowest at this charge. In 1, the form lies over another that a wider search found at its site. In 3, the form leaves a lasting rearrangement of the film.", "r²SCAN": -0.28, "LAK": -0.27, "HSE06": -0.3}, {"member": "In:Ga:Zn = 0:2:1, cooled at 10 K/ps", "note": "Over 24 values, with a standard error of about 0.07. In 10, the form leaves a lasting rearrangement of the film. In 24, the form is of a sort that usually isn't the lowest at this charge.", "r²SCAN": -0.27, "LAK": -0.26, "HSE06": -0.3}], "agreement": {"all methods": {"on_each_member's_sign": {"agree": 3, "disagree": 0, "too_close_to_tell": 1}, "on_each_pair's_order": {"agree": 2, "disagree": 0, "too_close_to_tell": 4}}, "LAK against r²SCAN": {"on_each_member's_sign": {"agree": 3, "disagree": 0, "too_close_to_tell": 1}, "on_each_pair's_order": {"agree": 2, "disagree": 0, "too_close_to_tell": 4}, "mean_difference": 0.005, "mean_absolute_difference_as_percent_of_the_mean_size": 2.6, "mean_absolute_difference_in_changes_between_members_as_percent_of_their_mean_size": null}, "HSE06 against r²SCAN": {"on_each_member's_sign": {"agree": 3, "disagree": 0, "too_close_to_tell": 1}, "on_each_pair's_order": {"agree": 2, "disagree": 0, "too_close_to_tell": 4}, "mean_difference": -0.02, "mean_absolute_difference_as_percent_of_the_mean_size": 10.5, "mean_absolute_difference_in_changes_between_members_as_percent_of_their_mean_size": null}}}]}